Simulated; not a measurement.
{"series": "N atoms in place of O in amorphous Ga–Zn oxide (Ga:Zn = 1:1)", "what_changes": "the site, named by the metals about the O that was taken out", "about": "These values are gathered from the members' own records, and the series may have further members that aren't given here. A pair of members is compared in the methods that have both. The methods disagree on it if two put it in opposite orders, each by more than any stated margin, and it's otherwise too close to tell if one is within that margin. Signs are counted likewise. A percentage is null where the mean size is within the margin. Agreement between methods doesn't show that they're right.", "quantities": [{"quantity": "the level (+1/−1) from the conduction edge, in eV", "methods_and_checks": ["Plane-wave PAW DFT in our DFT code, in periodic amorphous cells of about 72 metal atoms that a learned potential quenched and r²SCAN relaxed. r²SCAN found the structures, and the hybrids are single points there. DD-PBE0 has 1/ε∞ of exact exchange, and HISS is a double range-separated hybrid. Each site is an O that was chosen at random, apart from its cell's others. \"HSE06, relaxed\" is no single point, but has each structure converged again in HSE06. At each charge DFT relaxed starting structures about the site. Where a first round of those gave a form of the wanted sort, with an even number of electrons, a learned potential proposed more. The lowest form of that sort was taken, which needn't be the lowest in the cell. Where hops were searched, it then settled, step by step, into any lower minimum that it reaches with its charge kept, either over less than 0.2 eV or, if that minimum is no hop away, by a way no higher than its lowest hop. The film wasn't annealed about it. At −1 it's the ion N³⁻ at the chosen O's site, or within 2.5 Å of it. At 0 that N has one hole, and at +1 it's bonded to a neighbouring O, wherever the two then lie. A lone N with two holes, or one that is bonded to several O, wasn't searched. A single hole counts as trapped if two atoms have at least 0.45 of its spin in r²SCAN, by Hirshfeld's moments. r²SCAN tends to spread a hole, and to distort the film too little about it. It may find none where a hybrid would, and the hybrids' single points may bind one too weakly. That, or a missed form, would make the correlation energy U too low. A formation energy has the Fermi level at the same method's conduction edge, counts N from ½N₂ and O from ½O₂ at rest, and has Kumagai and Oba's correction for a charge's images. A level (q/q′) is the Fermi level at which those charges' lowest forms tie. Unless they say otherwise, levels are counted from the same method's conduction edge in the perfect cell, with its atoms at rest, so a positive one is in the band. The valence edge is that cell's highest filled level, and a level under it means that the holes would rather be in the band. Two charges' forms may lie at different places, and what is calculated from both then includes the energy of that move. A site that has no such form, as one that traps nothing, has no value. At 30 sites of ten such defects in three compositions, r²SCAN's search was repeated with up to twice the starts and other random shakes. Of their 55 forms, 51 kept their energy within 0.05 eV. The other four differed by 0.3 to 0.5 eV (20 to 35% of r²SCAN's mean gap), two each way, so a search can miss a lower form. In cells four times as large, relaxed again in r²SCAN at the lower cutoff and with no new search, 55 formation energies moved by 0.13 eV, and 39 levels by 0.12 (root mean squares; both about 9% of that gap). Those of charged added O, of two holes and of two trapped electrons moved by up to 0.5. At the same structures, 16 r²SCAN levels differed in VASP by 0.04 eV, and 47 formation energies by 0.08 (root mean squares; 3 and 6% of that gap). From each method's conduction edge, 27 two-electron levels of added O, and of N, F or Cl in an O's place, lay on average 0.60 eV higher in r²SCAN than in the RPA with G₀W₀'s edge, and 0.42 higher in HSE06 (20 and 14% of G₀W₀'s gap). DD-PBE0's and HISS's differed from the RPA's by 2 and 4% of it (root mean squares). No energy or level of this defect in an amorphous film was compared with a measurement, so those and their trends with composition are unchecked. In crystals, the enthalpies of making Zn₃N₂, GaN and InN from their metals' oxides and N₂, with O₂ given off, were compared with measured ones, at 298 K and with r²SCAN's harmonic modes. HSE06's were 8% too low (0.39 eV for each N; a root mean square), which misses our bar of 0.2 eV, DD-PBE0's 8%, r²SCAN's 6% and HISS's 3%. HSE06's changes between metals were off by 22% of the measured changes, within our bar of 50%. In crystalline ZnO, the (0/−1) level's depth under the conduction edge was compared with a measured optical threshold. HSE06's was 45% too shallow (0.95 eV), which misses our bar of 0.3 eV, r²SCAN's 72%, DD-PBE0's 30% and HISS's 27%, though a threshold can overstate a level's depth. There HSE06 puts most of the neutral form's hole on N, as is observed. The level's change between oxides is unchecked. HSE06's gap of amorphous InGaZnO₄ is 21% under measured ones, and DD-PBE0's and HISS's are 8 to 9% over."], "members": [{"member": "cell 1, site 110 (GaZn3)", "r²SCAN": -1.28, "HSE06": -1.52, "DD-PBE0": -2.07, "HISS": -1.98, "HSE06, relaxed": -1.54}, {"member": "cell 1, site 138 (Ga2Zn2)", "r²SCAN": -1.56, "HSE06": -1.84, "DD-PBE0": -2.39, "HISS": -2.27, "HSE06, relaxed": -1.85}, {"member": "cell 2, site 102 (Ga3)", "r²SCAN": -1.12, "HSE06": -1.37, "DD-PBE0": -1.92, "HISS": -1.82, "HSE06, relaxed": -1.38}, {"member": "cell 2, site 115 (Ga2Zn)", "r²SCAN": -1.49, "HSE06": -1.69, "DD-PBE0": -2.22, "HISS": -2.1, "HSE06, relaxed": -1.7}, {"member": "cell 3, site 78 (GaZn2)", "r²SCAN": -0.86, "HSE06": -1.15, "DD-PBE0": -1.72, "HISS": -1.6, "HSE06, relaxed": -1.16}, {"member": "cell 3, site 89 (GaZn3)", "r²SCAN": -1.04, "HSE06": -1.3, "DD-PBE0": -1.85, "HISS": -1.73, "HSE06, relaxed": -1.32}, {"member": "cell 4, site 148 (Ga2Zn2)", "r²SCAN": -1.27, "HSE06": -1.57, "DD-PBE0": -2.13, "HISS": -2.04, "HSE06, relaxed": -1.57}, {"member": "cell 4, site 72 (Ga2Zn)", "r²SCAN": -1.43, "HSE06": -1.66, "DD-PBE0": -2.18, "HISS": -2.02, "HSE06, relaxed": -1.68}, {"member": "cell 5, site 101 (Ga2Zn)", "r²SCAN": -1.1, "HSE06": -1.33, "DD-PBE0": -1.87, "HISS": -1.77, "HSE06, relaxed": -1.34}, {"member": "cell 5, site 79 (Ga3)", "r²SCAN": -1.32, "HSE06": -1.56, "DD-PBE0": -2.09, "HISS": -1.96, "HSE06, relaxed": -1.58}, {"member": "cell 6, site 107 (Ga2Zn)", "r²SCAN": -0.84, "HSE06": -1.09, "DD-PBE0": -1.63, "HISS": -1.51, "HSE06, relaxed": -1.1}, {"member": "cell 6, site 89 (Ga2Zn)", "r²SCAN": -1.03, "HSE06": -1.29, "DD-PBE0": -1.83, "HISS": -1.73, "HSE06, relaxed": -1.3}, {"member": "cell 7, site 116 (Ga2Zn)", "r²SCAN": -1.69, "HSE06": -1.99, "DD-PBE0": -2.57, "HISS": -2.51, "HSE06, relaxed": -1.99}, {"member": "cell 7, site 87 (GaZn2)", "r²SCAN": -1.0, "HSE06": -1.26, "DD-PBE0": -1.79, "HISS": -1.67, "HSE06, relaxed": -1.27}, {"member": "cell 8, site 152 (Ga2Zn)", "r²SCAN": -0.86, "HSE06": -1.11, "DD-PBE0": -1.66, "HISS": -1.59, "HSE06, relaxed": -1.12}, {"member": "cell 8, site 98 (GaZn3)", "note": "Its charges' forms lie 3.2 Å apart.", "r²SCAN": -0.69, "HSE06": -0.89, "DD-PBE0": -1.4, "HISS": -1.21, "HSE06, relaxed": -0.9}], "agreement": {"margin": 0.05, "all methods": {"on_each_member's_sign": {"agree": 16, "disagree": 0}, "on_each_pair's_order": {"agree": 105, "disagree": 0, "too_close_to_tell": 15}}, "HSE06 against r²SCAN": {"on_each_member's_sign": {"agree": 16, "disagree": 0}, "on_each_pair's_order": {"agree": 107, "disagree": 0, "too_close_to_tell": 13}, "mean_difference": -0.253, "mean_absolute_difference_as_percent_of_the_mean_size": 21.7, "mean_absolute_difference_in_changes_between_members_as_percent_of_their_mean_size": 10.3}, "DD-PBE0 against r²SCAN": {"on_each_member's_sign": {"agree": 16, "disagree": 0}, "on_each_pair's_order": {"agree": 106, "disagree": 0, "too_close_to_tell": 14}, "mean_difference": -0.796, "mean_absolute_difference_as_percent_of_the_mean_size": 68.6, "mean_absolute_difference_in_changes_between_members_as_percent_of_their_mean_size": 15.7}, "HISS against r²SCAN": {"on_each_member's_sign": {"agree": 16, "disagree": 0}, "on_each_pair's_order": {"agree": 106, "disagree": 0, "too_close_to_tell": 14}, "mean_difference": -0.683, "mean_absolute_difference_as_percent_of_the_mean_size": 58.8, "mean_absolute_difference_in_changes_between_members_as_percent_of_their_mean_size": 23.7}, "HSE06, relaxed against r²SCAN": {"on_each_member's_sign": {"agree": 16, "disagree": 0}, "on_each_pair's_order": {"agree": 107, "disagree": 0, "too_close_to_tell": 13}, "mean_difference": -0.264, "mean_absolute_difference_as_percent_of_the_mean_size": 22.7, "mean_absolute_difference_in_changes_between_members_as_percent_of_their_mean_size": 9.3}}}, {"quantity": "the level (+1/0) from the conduction edge, in eV", "methods_and_checks": ["Plane-wave PAW DFT in our DFT code, in periodic amorphous cells of about 72 metal atoms that a learned potential quenched and r²SCAN relaxed. r²SCAN found the structures, and the hybrids are single points there. DD-PBE0 has 1/ε∞ of exact exchange, and HISS is a double range-separated hybrid. Each site is an O that was chosen at random, apart from its cell's others. \"HSE06, relaxed\" is no single point, but has each structure converged again in HSE06. At each charge DFT relaxed starting structures about the site. Where a first round of those gave a form of the wanted sort, with an even number of electrons, a learned potential proposed more. The lowest form of that sort was taken, which needn't be the lowest in the cell. Where hops were searched, it then settled, step by step, into any lower minimum that it reaches with its charge kept, either over less than 0.2 eV or, if that minimum is no hop away, by a way no higher than its lowest hop. The film wasn't annealed about it. At −1 it's the ion N³⁻ at the chosen O's site, or within 2.5 Å of it. At 0 that N has one hole, and at +1 it's bonded to a neighbouring O, wherever the two then lie. A lone N with two holes, or one that is bonded to several O, wasn't searched. A single hole counts as trapped if two atoms have at least 0.45 of its spin in r²SCAN, by Hirshfeld's moments. r²SCAN tends to spread a hole, and to distort the film too little about it. It may find none where a hybrid would, and the hybrids' single points may bind one too weakly. That, or a missed form, would make the correlation energy U too low. A formation energy has the Fermi level at the same method's conduction edge, counts N from ½N₂ and O from ½O₂ at rest, and has Kumagai and Oba's correction for a charge's images. A level (q/q′) is the Fermi level at which those charges' lowest forms tie. Unless they say otherwise, levels are counted from the same method's conduction edge in the perfect cell, with its atoms at rest, so a positive one is in the band. The valence edge is that cell's highest filled level, and a level under it means that the holes would rather be in the band. Two charges' forms may lie at different places, and what is calculated from both then includes the energy of that move. A site that has no such form, as one that traps nothing, has no value. At 30 sites of ten such defects in three compositions, r²SCAN's search was repeated with up to twice the starts and other random shakes. Of their 55 forms, 51 kept their energy within 0.05 eV. The other four differed by 0.3 to 0.5 eV (20 to 35% of r²SCAN's mean gap), two each way, so a search can miss a lower form. In cells four times as large, relaxed again in r²SCAN at the lower cutoff and with no new search, 55 formation energies moved by 0.13 eV, and 39 levels by 0.12 (root mean squares; both about 9% of that gap). Those of charged added O, of two holes and of two trapped electrons moved by up to 0.5. At the same structures, 16 r²SCAN levels differed in VASP by 0.04 eV, and 47 formation energies by 0.08 (root mean squares; 3 and 6% of that gap). From each method's conduction edge, 27 two-electron levels of added O, and of N, F or Cl in an O's place, lay on average 0.60 eV higher in r²SCAN than in the RPA with G₀W₀'s edge, and 0.42 higher in HSE06 (20 and 14% of G₀W₀'s gap). DD-PBE0's and HISS's differed from the RPA's by 2 and 4% of it (root mean squares). No energy or level of this defect in an amorphous film was compared with a measurement, so those and their trends with composition are unchecked. In crystals, the enthalpies of making Zn₃N₂, GaN and InN from their metals' oxides and N₂, with O₂ given off, were compared with measured ones, at 298 K and with r²SCAN's harmonic modes. HSE06's were 8% too low (0.39 eV for each N; a root mean square), which misses our bar of 0.2 eV, DD-PBE0's 8%, r²SCAN's 6% and HISS's 3%. HSE06's changes between metals were off by 22% of the measured changes, within our bar of 50%. In crystalline ZnO, the (0/−1) level's depth under the conduction edge was compared with a measured optical threshold. HSE06's was 45% too shallow (0.95 eV), which misses our bar of 0.3 eV, r²SCAN's 72%, DD-PBE0's 30% and HISS's 27%, though a threshold can overstate a level's depth. There HSE06 puts most of the neutral form's hole on N, as is observed. The level's change between oxides is unchecked. HSE06's gap of amorphous InGaZnO₄ is 21% under measured ones, and DD-PBE0's and HISS's are 8 to 9% over."], "members": [{"member": "cell 1, site 110 (GaZn3)", "r²SCAN": -1.4, "HSE06": -1.39, "DD-PBE0": -1.96, "HISS": -1.94, "HSE06, relaxed": -1.42}, {"member": "cell 1, site 138 (Ga2Zn2)", "r²SCAN": -1.86, "HSE06": -1.96, "DD-PBE0": -2.52, "HISS": -2.43, "HSE06, relaxed": -1.97}, {"member": "cell 2, site 102 (Ga3)", "r²SCAN": -1.32, "HSE06": -1.46, "DD-PBE0": -2.07, "HISS": -2.09, "HSE06, relaxed": -1.47}, {"member": "cell 2, site 115 (Ga2Zn)", "r²SCAN": -2.01, "HSE06": -2.08, "DD-PBE0": -2.67, "HISS": -2.7, "HSE06, relaxed": -2.09}, {"member": "cell 3, site 78 (GaZn2)", "r²SCAN": -1.17, "HSE06": -1.31, "DD-PBE0": -1.95, "HISS": -1.92, "HSE06, relaxed": -1.31}, {"member": "cell 3, site 89 (GaZn3)", "r²SCAN": -1.33, "HSE06": -1.43, "DD-PBE0": -2.01, "HISS": -2.02, "HSE06, relaxed": -1.44}, {"member": "cell 4, site 148 (Ga2Zn2)", "r²SCAN": -1.74, "HSE06": -1.82, "DD-PBE0": -2.39, "HISS": -2.36, "HSE06, relaxed": -1.84}, {"member": "cell 4, site 72 (Ga2Zn)", "r²SCAN": -1.57, "HSE06": -1.7, "DD-PBE0": -2.27, "HISS": -2.17, "HSE06, relaxed": -1.72}, {"member": "cell 5, site 101 (Ga2Zn)", "r²SCAN": -1.45, "HSE06": -1.53, "DD-PBE0": -2.12, "HISS": -2.11, "HSE06, relaxed": -1.54}, {"member": "cell 5, site 79 (Ga3)", "r²SCAN": -1.63, "HSE06": -1.75, "DD-PBE0": -2.31, "HISS": -2.27, "HSE06, relaxed": -1.75}, {"member": "cell 6, site 107 (Ga2Zn)", "r²SCAN": -1.24, "HSE06": -1.38, "DD-PBE0": -1.97, "HISS": -1.96, "HSE06, relaxed": -1.38}, {"member": "cell 6, site 89 (Ga2Zn)", "r²SCAN": -1.28, "HSE06": -1.4, "DD-PBE0": -2.01, "HISS": -2.07, "HSE06, relaxed": -1.41}, {"member": "cell 7, site 116 (Ga2Zn)", "r²SCAN": -2.38, "HSE06": -2.59, "DD-PBE0": -3.25, "HISS": -3.37, "HSE06, relaxed": -2.58}, {"member": "cell 7, site 87 (GaZn2)", "r²SCAN": -1.36, "HSE06": -1.49, "DD-PBE0": -2.07, "HISS": -2.08, "HSE06, relaxed": -1.49}, {"member": "cell 8, site 152 (Ga2Zn)", "r²SCAN": -1.29, "HSE06": -1.42, "DD-PBE0": -2.04, "HISS": -2.09, "HSE06, relaxed": -1.43}, {"member": "cell 8, site 98 (GaZn3)", "note": "Its charges' forms lie 3.1 Å apart.", "r²SCAN": -0.73, "HSE06": -0.71, "DD-PBE0": -1.23, "HISS": -1.04, "HSE06, relaxed": -0.73}], "agreement": {"margin": 0.05, "all methods": {"on_each_member's_sign": {"agree": 16, "disagree": 0}, "on_each_pair's_order": {"agree": 93, "disagree": 4, "too_close_to_tell": 23}}, "HSE06 against r²SCAN": {"on_each_member's_sign": {"agree": 16, "disagree": 0}, "on_each_pair's_order": {"agree": 100, "disagree": 1, "too_close_to_tell": 19}, "mean_difference": -0.104, "mean_absolute_difference_as_percent_of_the_mean_size": 7.2, "mean_absolute_difference_in_changes_between_members_as_percent_of_their_mean_size": 14.4}, "DD-PBE0 against r²SCAN": {"on_each_member's_sign": {"agree": 16, "disagree": 0}, "on_each_pair's_order": {"agree": 96, "disagree": 2, "too_close_to_tell": 22}, "mean_difference": -0.693, "mean_absolute_difference_as_percent_of_the_mean_size": 46.6, "mean_absolute_difference_in_changes_between_members_as_percent_of_their_mean_size": 22.1}, "HISS against r²SCAN": {"on_each_member's_sign": {"agree": 16, "disagree": 0}, "on_each_pair's_order": {"agree": 95, "disagree": 4, "too_close_to_tell": 21}, "mean_difference": -0.679, "mean_absolute_difference_as_percent_of_the_mean_size": 45.7, "mean_absolute_difference_in_changes_between_members_as_percent_of_their_mean_size": 37.5}, "HSE06, relaxed against r²SCAN": {"on_each_member's_sign": {"agree": 16, "disagree": 0}, "on_each_pair's_order": {"agree": 101, "disagree": 0, "too_close_to_tell": 19}, "mean_difference": -0.113, "mean_absolute_difference_as_percent_of_the_mean_size": 7.6, "mean_absolute_difference_in_changes_between_members_as_percent_of_their_mean_size": 12.7}}}, {"quantity": "the level (0/−1) from the conduction edge, in eV", "methods_and_checks": ["Plane-wave PAW DFT in our DFT code, in periodic amorphous cells of about 72 metal atoms that a learned potential quenched and r²SCAN relaxed. r²SCAN found the structures, and the hybrids are single points there. DD-PBE0 has 1/ε∞ of exact exchange, and HISS is a double range-separated hybrid. Each site is an O that was chosen at random, apart from its cell's others. \"HSE06, relaxed\" is no single point, but has each structure converged again in HSE06. At each charge DFT relaxed starting structures about the site. Where a first round of those gave a form of the wanted sort, with an even number of electrons, a learned potential proposed more. The lowest form of that sort was taken, which needn't be the lowest in the cell. Where hops were searched, it then settled, step by step, into any lower minimum that it reaches with its charge kept, either over less than 0.2 eV or, if that minimum is no hop away, by a way no higher than its lowest hop. The film wasn't annealed about it. At −1 it's the ion N³⁻ at the chosen O's site, or within 2.5 Å of it. At 0 that N has one hole, and at +1 it's bonded to a neighbouring O, wherever the two then lie. A lone N with two holes, or one that is bonded to several O, wasn't searched. A single hole counts as trapped if two atoms have at least 0.45 of its spin in r²SCAN, by Hirshfeld's moments. r²SCAN tends to spread a hole, and to distort the film too little about it. It may find none where a hybrid would, and the hybrids' single points may bind one too weakly. That, or a missed form, would make the correlation energy U too low. A formation energy has the Fermi level at the same method's conduction edge, counts N from ½N₂ and O from ½O₂ at rest, and has Kumagai and Oba's correction for a charge's images. A level (q/q′) is the Fermi level at which those charges' lowest forms tie. Unless they say otherwise, levels are counted from the same method's conduction edge in the perfect cell, with its atoms at rest, so a positive one is in the band. The valence edge is that cell's highest filled level, and a level under it means that the holes would rather be in the band. Two charges' forms may lie at different places, and what is calculated from both then includes the energy of that move. A site that has no such form, as one that traps nothing, has no value. At 30 sites of ten such defects in three compositions, r²SCAN's search was repeated with up to twice the starts and other random shakes. Of their 55 forms, 51 kept their energy within 0.05 eV. The other four differed by 0.3 to 0.5 eV (20 to 35% of r²SCAN's mean gap), two each way, so a search can miss a lower form. In cells four times as large, relaxed again in r²SCAN at the lower cutoff and with no new search, 55 formation energies moved by 0.13 eV, and 39 levels by 0.12 (root mean squares; both about 9% of that gap). Those of charged added O, of two holes and of two trapped electrons moved by up to 0.5. At the same structures, 16 r²SCAN levels differed in VASP by 0.04 eV, and 47 formation energies by 0.08 (root mean squares; 3 and 6% of that gap). From each method's conduction edge, 27 two-electron levels of added O, and of N, F or Cl in an O's place, lay on average 0.60 eV higher in r²SCAN than in the RPA with G₀W₀'s edge, and 0.42 higher in HSE06 (20 and 14% of G₀W₀'s gap). DD-PBE0's and HISS's differed from the RPA's by 2 and 4% of it (root mean squares). No energy or level of this defect in an amorphous film was compared with a measurement, so those and their trends with composition are unchecked. In crystals, the enthalpies of making Zn₃N₂, GaN and InN from their metals' oxides and N₂, with O₂ given off, were compared with measured ones, at 298 K and with r²SCAN's harmonic modes. HSE06's were 8% too low (0.39 eV for each N; a root mean square), which misses our bar of 0.2 eV, DD-PBE0's 8%, r²SCAN's 6% and HISS's 3%. HSE06's changes between metals were off by 22% of the measured changes, within our bar of 50%. In crystalline ZnO, the (0/−1) level's depth under the conduction edge was compared with a measured optical threshold. HSE06's was 45% too shallow (0.95 eV), which misses our bar of 0.3 eV, r²SCAN's 72%, DD-PBE0's 30% and HISS's 27%, though a threshold can overstate a level's depth. There HSE06 puts most of the neutral form's hole on N, as is observed. The level's change between oxides is unchecked. HSE06's gap of amorphous InGaZnO₄ is 21% under measured ones, and DD-PBE0's and HISS's are 8 to 9% over."], "members": [{"member": "cell 1, site 110 (GaZn3)", "r²SCAN": -1.17, "HSE06": -1.66, "DD-PBE0": -2.19, "HISS": -2.01, "HSE06, relaxed": -1.66}, {"member": "cell 1, site 138 (Ga2Zn2)", "r²SCAN": -1.26, "HSE06": -1.73, "DD-PBE0": -2.26, "HISS": -2.11, "HSE06, relaxed": -1.73}, {"member": "cell 2, site 102 (Ga3)", "r²SCAN": -0.91, "HSE06": -1.28, "DD-PBE0": -1.76, "HISS": -1.55, "HSE06, relaxed": -1.29}, {"member": "cell 2, site 115 (Ga2Zn)", "r²SCAN": -0.96, "HSE06": -1.3, "DD-PBE0": -1.77, "HISS": -1.5, "HSE06, relaxed": -1.31}, {"member": "cell 3, site 78 (GaZn2)", "r²SCAN": -0.55, "HSE06": -0.99, "DD-PBE0": -1.49, "HISS": -1.29, "HSE06, relaxed": -1.0}, {"member": "cell 3, site 89 (GaZn3)", "r²SCAN": -0.76, "HSE06": -1.18, "DD-PBE0": -1.68, "HISS": -1.44, "HSE06, relaxed": -1.19}, {"member": "cell 4, site 148 (Ga2Zn2)", "r²SCAN": -0.8, "HSE06": -1.31, "DD-PBE0": -1.86, "HISS": -1.72, "HSE06, relaxed": -1.3}, {"member": "cell 4, site 72 (Ga2Zn)", "r²SCAN": -1.28, "HSE06": -1.62, "DD-PBE0": -2.09, "HISS": -1.87, "HSE06, relaxed": -1.64}, {"member": "cell 5, site 101 (Ga2Zn)", "r²SCAN": -0.74, "HSE06": -1.13, "DD-PBE0": -1.63, "HISS": -1.43, "HSE06, relaxed": -1.15}, {"member": "cell 5, site 79 (Ga3)", "r²SCAN": -1.01, "HSE06": -1.38, "DD-PBE0": -1.87, "HISS": -1.64, "HSE06, relaxed": -1.4}, {"member": "cell 6, site 107 (Ga2Zn)", "r²SCAN": -0.43, "HSE06": -0.79, "DD-PBE0": -1.28, "HISS": -1.06, "HSE06, relaxed": -0.81}, {"member": "cell 6, site 89 (Ga2Zn)", "r²SCAN": -0.79, "HSE06": -1.17, "DD-PBE0": -1.66, "HISS": -1.39, "HSE06, relaxed": -1.19}, {"member": "cell 7, site 116 (Ga2Zn)", "r²SCAN": -1.0, "HSE06": -1.39, "DD-PBE0": -1.89, "HISS": -1.65, "HSE06, relaxed": -1.41}, {"member": "cell 7, site 87 (GaZn2)", "r²SCAN": -0.65, "HSE06": -1.03, "DD-PBE0": -1.52, "HISS": -1.26, "HSE06, relaxed": -1.05}, {"member": "cell 8, site 152 (Ga2Zn)", "r²SCAN": -0.42, "HSE06": -0.79, "DD-PBE0": -1.29, "HISS": -1.1, "HSE06, relaxed": -0.81}, {"member": "cell 8, site 98 (GaZn3)", "r²SCAN": -0.65, "HSE06": -1.06, "DD-PBE0": -1.57, "HISS": -1.38, "HSE06, relaxed": -1.07}], "agreement": {"margin": 0.05, "all methods": {"on_each_member's_sign": {"agree": 16, "disagree": 0}, "on_each_pair's_order": {"agree": 100, "disagree": 5, "too_close_to_tell": 15}}, "HSE06 against r²SCAN": {"on_each_member's_sign": {"agree": 16, "disagree": 0}, "on_each_pair's_order": {"agree": 104, "disagree": 0, "too_close_to_tell": 16}, "mean_difference": -0.402, "mean_absolute_difference_as_percent_of_the_mean_size": 48.1, "mean_absolute_difference_in_changes_between_members_as_percent_of_their_mean_size": 18.4}, "DD-PBE0 against r²SCAN": {"on_each_member's_sign": {"agree": 16, "disagree": 0}, "on_each_pair's_order": {"agree": 102, "disagree": 3, "too_close_to_tell": 15}, "mean_difference": -0.902, "mean_absolute_difference_as_percent_of_the_mean_size": 107.8, "mean_absolute_difference_in_changes_between_members_as_percent_of_their_mean_size": 25.7}, "HISS against r²SCAN": {"on_each_member's_sign": {"agree": 16, "disagree": 0}, "on_each_pair's_order": {"agree": 100, "disagree": 5, "too_close_to_tell": 15}, "mean_difference": -0.689, "mean_absolute_difference_as_percent_of_the_mean_size": 82.4, "mean_absolute_difference_in_changes_between_members_as_percent_of_their_mean_size": 37.2}, "HSE06, relaxed against r²SCAN": {"on_each_member's_sign": {"agree": 16, "disagree": 0}, "on_each_pair's_order": {"agree": 104, "disagree": 0, "too_close_to_tell": 16}, "mean_difference": -0.414, "mean_absolute_difference_as_percent_of_the_mean_size": 49.6, "mean_absolute_difference_in_changes_between_members_as_percent_of_their_mean_size": 16.0}}}, {"quantity": "the level (+1/−1) over the valence edge, in eV", "methods_and_checks": ["Plane-wave PAW DFT in our DFT code, in periodic amorphous cells of about 72 metal atoms that a learned potential quenched and r²SCAN relaxed. r²SCAN found the structures, and the hybrids are single points there. DD-PBE0 has 1/ε∞ of exact exchange, and HISS is a double range-separated hybrid. Each site is an O that was chosen at random, apart from its cell's others. \"HSE06, relaxed\" is no single point, but has each structure converged again in HSE06. At each charge DFT relaxed starting structures about the site. Where a first round of those gave a form of the wanted sort, with an even number of electrons, a learned potential proposed more. The lowest form of that sort was taken, which needn't be the lowest in the cell. Where hops were searched, it then settled, step by step, into any lower minimum that it reaches with its charge kept, either over less than 0.2 eV or, if that minimum is no hop away, by a way no higher than its lowest hop. The film wasn't annealed about it. At −1 it's the ion N³⁻ at the chosen O's site, or within 2.5 Å of it. At 0 that N has one hole, and at +1 it's bonded to a neighbouring O, wherever the two then lie. A lone N with two holes, or one that is bonded to several O, wasn't searched. A single hole counts as trapped if two atoms have at least 0.45 of its spin in r²SCAN, by Hirshfeld's moments. r²SCAN tends to spread a hole, and to distort the film too little about it. It may find none where a hybrid would, and the hybrids' single points may bind one too weakly. That, or a missed form, would make the correlation energy U too low. A formation energy has the Fermi level at the same method's conduction edge, counts N from ½N₂ and O from ½O₂ at rest, and has Kumagai and Oba's correction for a charge's images. A level (q/q′) is the Fermi level at which those charges' lowest forms tie. Unless they say otherwise, levels are counted from the same method's conduction edge in the perfect cell, with its atoms at rest, so a positive one is in the band. The valence edge is that cell's highest filled level, and a level under it means that the holes would rather be in the band. Two charges' forms may lie at different places, and what is calculated from both then includes the energy of that move. A site that has no such form, as one that traps nothing, has no value. At 30 sites of ten such defects in three compositions, r²SCAN's search was repeated with up to twice the starts and other random shakes. Of their 55 forms, 51 kept their energy within 0.05 eV. The other four differed by 0.3 to 0.5 eV (20 to 35% of r²SCAN's mean gap), two each way, so a search can miss a lower form. In cells four times as large, relaxed again in r²SCAN at the lower cutoff and with no new search, 55 formation energies moved by 0.13 eV, and 39 levels by 0.12 (root mean squares; both about 9% of that gap). Those of charged added O, of two holes and of two trapped electrons moved by up to 0.5. At the same structures, 16 r²SCAN levels differed in VASP by 0.04 eV, and 47 formation energies by 0.08 (root mean squares; 3 and 6% of that gap). From each method's conduction edge, 27 two-electron levels of added O, and of N, F or Cl in an O's place, lay on average 0.60 eV higher in r²SCAN than in the RPA with G₀W₀'s edge, and 0.42 higher in HSE06 (20 and 14% of G₀W₀'s gap). DD-PBE0's and HISS's differed from the RPA's by 2 and 4% of it (root mean squares). No energy or level of this defect in an amorphous film was compared with a measurement, so those and their trends with composition are unchecked. In crystals, the enthalpies of making Zn₃N₂, GaN and InN from their metals' oxides and N₂, with O₂ given off, were compared with measured ones, at 298 K and with r²SCAN's harmonic modes. HSE06's were 8% too low (0.39 eV for each N; a root mean square), which misses our bar of 0.2 eV, DD-PBE0's 8%, r²SCAN's 6% and HISS's 3%. HSE06's changes between metals were off by 22% of the measured changes, within our bar of 50%. In crystalline ZnO, the (0/−1) level's depth under the conduction edge was compared with a measured optical threshold. HSE06's was 45% too shallow (0.95 eV), which misses our bar of 0.3 eV, r²SCAN's 72%, DD-PBE0's 30% and HISS's 27%, though a threshold can overstate a level's depth. There HSE06 puts most of the neutral form's hole on N, as is observed. The level's change between oxides is unchecked. HSE06's gap of amorphous InGaZnO₄ is 21% under measured ones, and DD-PBE0's and HISS's are 8 to 9% over."], "members": [{"member": "cell 1, site 110 (GaZn3)", "r²SCAN": 0.42, "HSE06": 1.39, "DD-PBE0": 2.11, "HISS": 1.89, "HSE06, relaxed": 1.41}, {"member": "cell 1, site 138 (Ga2Zn2)", "r²SCAN": 0.14, "HSE06": 1.07, "DD-PBE0": 1.8, "HISS": 1.59, "HSE06, relaxed": 1.1}, {"member": "cell 2, site 102 (Ga3)", "r²SCAN": 0.78, "HSE06": 1.77, "DD-PBE0": 2.49, "HISS": 2.25, "HSE06, relaxed": 1.79}, {"member": "cell 2, site 115 (Ga2Zn)", "r²SCAN": 0.41, "HSE06": 1.45, "DD-PBE0": 2.2, "HISS": 1.97, "HSE06, relaxed": 1.47}, {"member": "cell 3, site 78 (GaZn2)", "r²SCAN": 0.76, "HSE06": 1.7, "DD-PBE0": 2.39, "HISS": 2.16, "HSE06, relaxed": 1.71}, {"member": "cell 3, site 89 (GaZn3)", "r²SCAN": 0.57, "HSE06": 1.54, "DD-PBE0": 2.27, "HISS": 2.03, "HSE06, relaxed": 1.55}, {"member": "cell 4, site 148 (Ga2Zn2)", "r²SCAN": 0.33, "HSE06": 1.26, "DD-PBE0": 1.97, "HISS": 1.72, "HSE06, relaxed": 1.29}, {"member": "cell 4, site 72 (Ga2Zn)", "r²SCAN": 0.18, "HSE06": 1.17, "DD-PBE0": 1.92, "HISS": 1.74, "HSE06, relaxed": 1.18}, {"member": "cell 5, site 101 (Ga2Zn)", "r²SCAN": 0.82, "HSE06": 1.83, "DD-PBE0": 2.56, "HISS": 2.33, "HSE06, relaxed": 1.85}, {"member": "cell 5, site 79 (Ga3)", "r²SCAN": 0.6, "HSE06": 1.6, "DD-PBE0": 2.35, "HISS": 2.14, "HSE06, relaxed": 1.62}, {"member": "cell 6, site 107 (Ga2Zn)", "r²SCAN": 0.93, "HSE06": 1.88, "DD-PBE0": 2.61, "HISS": 2.4, "HSE06, relaxed": 1.88}, {"member": "cell 6, site 89 (Ga2Zn)", "r²SCAN": 0.73, "HSE06": 1.68, "DD-PBE0": 2.4, "HISS": 2.18, "HSE06, relaxed": 1.68}, {"member": "cell 7, site 116 (Ga2Zn)", "r²SCAN": 0.16, "HSE06": 1.09, "DD-PBE0": 1.78, "HISS": 1.47, "HSE06, relaxed": 1.12}, {"member": "cell 7, site 87 (GaZn2)", "r²SCAN": 0.84, "HSE06": 1.83, "DD-PBE0": 2.56, "HISS": 2.32, "HSE06, relaxed": 1.85}, {"member": "cell 8, site 152 (Ga2Zn)", "r²SCAN": 0.48, "HSE06": 1.45, "DD-PBE0": 2.15, "HISS": 1.87, "HSE06, relaxed": 1.47}, {"member": "cell 8, site 98 (GaZn3)", "note": "Its charges' forms lie 3.2 Å apart.", "r²SCAN": 0.64, "HSE06": 1.67, "DD-PBE0": 2.41, "HISS": 2.25, "HSE06, relaxed": 1.7}], "agreement": {"margin": 0.05, "all methods": {"on_each_member's_sign": {"agree": 16, "disagree": 0}, "on_each_pair's_order": {"agree": 99, "disagree": 3, "too_close_to_tell": 18}}, "HSE06 against r²SCAN": {"on_each_member's_sign": {"agree": 16, "disagree": 0}, "on_each_pair's_order": {"agree": 104, "disagree": 0, "too_close_to_tell": 16}, "mean_difference": 0.974, "mean_absolute_difference_as_percent_of_the_mean_size": 177.4, "mean_absolute_difference_in_changes_between_members_as_percent_of_their_mean_size": 13.5}, "DD-PBE0 against r²SCAN": {"on_each_member's_sign": {"agree": 16, "disagree": 0}, "on_each_pair's_order": {"agree": 100, "disagree": 0, "too_close_to_tell": 20}, "mean_difference": 1.7, "mean_absolute_difference_as_percent_of_the_mean_size": 309.2, "mean_absolute_difference_in_changes_between_members_as_percent_of_their_mean_size": 19.7}, "HISS against r²SCAN": {"on_each_member's_sign": {"agree": 16, "disagree": 0}, "on_each_pair's_order": {"agree": 101, "disagree": 3, "too_close_to_tell": 16}, "mean_difference": 1.47, "mean_absolute_difference_as_percent_of_the_mean_size": 267.6, "mean_absolute_difference_in_changes_between_members_as_percent_of_their_mean_size": 28.8}, "HSE06, relaxed against r²SCAN": {"on_each_member's_sign": {"agree": 16, "disagree": 0}, "on_each_pair's_order": {"agree": 104, "disagree": 0, "too_close_to_tell": 16}, "mean_difference": 0.993, "mean_absolute_difference_as_percent_of_the_mean_size": 180.7, "mean_absolute_difference_in_changes_between_members_as_percent_of_their_mean_size": 14.2}}}, {"quantity": "the level (+1/0) over the valence edge, in eV", "methods_and_checks": ["Plane-wave PAW DFT in our DFT code, in periodic amorphous cells of about 72 metal atoms that a learned potential quenched and r²SCAN relaxed. r²SCAN found the structures, and the hybrids are single points there. DD-PBE0 has 1/ε∞ of exact exchange, and HISS is a double range-separated hybrid. Each site is an O that was chosen at random, apart from its cell's others. \"HSE06, relaxed\" is no single point, but has each structure converged again in HSE06. At each charge DFT relaxed starting structures about the site. Where a first round of those gave a form of the wanted sort, with an even number of electrons, a learned potential proposed more. The lowest form of that sort was taken, which needn't be the lowest in the cell. Where hops were searched, it then settled, step by step, into any lower minimum that it reaches with its charge kept, either over less than 0.2 eV or, if that minimum is no hop away, by a way no higher than its lowest hop. The film wasn't annealed about it. At −1 it's the ion N³⁻ at the chosen O's site, or within 2.5 Å of it. At 0 that N has one hole, and at +1 it's bonded to a neighbouring O, wherever the two then lie. A lone N with two holes, or one that is bonded to several O, wasn't searched. A single hole counts as trapped if two atoms have at least 0.45 of its spin in r²SCAN, by Hirshfeld's moments. r²SCAN tends to spread a hole, and to distort the film too little about it. It may find none where a hybrid would, and the hybrids' single points may bind one too weakly. That, or a missed form, would make the correlation energy U too low. A formation energy has the Fermi level at the same method's conduction edge, counts N from ½N₂ and O from ½O₂ at rest, and has Kumagai and Oba's correction for a charge's images. A level (q/q′) is the Fermi level at which those charges' lowest forms tie. Unless they say otherwise, levels are counted from the same method's conduction edge in the perfect cell, with its atoms at rest, so a positive one is in the band. The valence edge is that cell's highest filled level, and a level under it means that the holes would rather be in the band. Two charges' forms may lie at different places, and what is calculated from both then includes the energy of that move. A site that has no such form, as one that traps nothing, has no value. At 30 sites of ten such defects in three compositions, r²SCAN's search was repeated with up to twice the starts and other random shakes. Of their 55 forms, 51 kept their energy within 0.05 eV. The other four differed by 0.3 to 0.5 eV (20 to 35% of r²SCAN's mean gap), two each way, so a search can miss a lower form. In cells four times as large, relaxed again in r²SCAN at the lower cutoff and with no new search, 55 formation energies moved by 0.13 eV, and 39 levels by 0.12 (root mean squares; both about 9% of that gap). Those of charged added O, of two holes and of two trapped electrons moved by up to 0.5. At the same structures, 16 r²SCAN levels differed in VASP by 0.04 eV, and 47 formation energies by 0.08 (root mean squares; 3 and 6% of that gap). From each method's conduction edge, 27 two-electron levels of added O, and of N, F or Cl in an O's place, lay on average 0.60 eV higher in r²SCAN than in the RPA with G₀W₀'s edge, and 0.42 higher in HSE06 (20 and 14% of G₀W₀'s gap). DD-PBE0's and HISS's differed from the RPA's by 2 and 4% of it (root mean squares). No energy or level of this defect in an amorphous film was compared with a measurement, so those and their trends with composition are unchecked. In crystals, the enthalpies of making Zn₃N₂, GaN and InN from their metals' oxides and N₂, with O₂ given off, were compared with measured ones, at 298 K and with r²SCAN's harmonic modes. HSE06's were 8% too low (0.39 eV for each N; a root mean square), which misses our bar of 0.2 eV, DD-PBE0's 8%, r²SCAN's 6% and HISS's 3%. HSE06's changes between metals were off by 22% of the measured changes, within our bar of 50%. In crystalline ZnO, the (0/−1) level's depth under the conduction edge was compared with a measured optical threshold. HSE06's was 45% too shallow (0.95 eV), which misses our bar of 0.3 eV, r²SCAN's 72%, DD-PBE0's 30% and HISS's 27%, though a threshold can overstate a level's depth. There HSE06 puts most of the neutral form's hole on N, as is observed. The level's change between oxides is unchecked. HSE06's gap of amorphous InGaZnO₄ is 21% under measured ones, and DD-PBE0's and HISS's are 8 to 9% over."], "members": [{"member": "cell 1, site 110 (GaZn3)", "r²SCAN": 0.3, "HSE06": 1.53, "DD-PBE0": 2.23, "HISS": 1.93, "HSE06, relaxed": 1.53}, {"member": "cell 1, site 138 (Ga2Zn2)", "r²SCAN": -0.16, "HSE06": 0.96, "DD-PBE0": 1.67, "HISS": 1.43, "HSE06, relaxed": 0.98}, {"member": "cell 2, site 102 (Ga3)", "r²SCAN": 0.57, "HSE06": 1.68, "DD-PBE0": 2.34, "HISS": 1.98, "HSE06, relaxed": 1.7}, {"member": "cell 2, site 115 (Ga2Zn)", "r²SCAN": -0.12, "HSE06": 1.06, "DD-PBE0": 1.75, "HISS": 1.37, "HSE06, relaxed": 1.09}, {"member": "cell 3, site 78 (GaZn2)", "r²SCAN": 0.45, "HSE06": 1.54, "DD-PBE0": 2.16, "HISS": 1.84, "HSE06, relaxed": 1.56}, {"member": "cell 3, site 89 (GaZn3)", "r²SCAN": 0.29, "HSE06": 1.42, "DD-PBE0": 2.1, "HISS": 1.74, "HSE06, relaxed": 1.43}, {"member": "cell 4, site 148 (Ga2Zn2)", "r²SCAN": -0.14, "HSE06": 1.0, "DD-PBE0": 1.7, "HISS": 1.4, "HSE06, relaxed": 1.02}, {"member": "cell 4, site 72 (Ga2Zn)", "r²SCAN": 0.03, "HSE06": 1.13, "DD-PBE0": 1.83, "HISS": 1.58, "HSE06, relaxed": 1.14}, {"member": "cell 5, site 101 (Ga2Zn)", "r²SCAN": 0.47, "HSE06": 1.63, "DD-PBE0": 2.32, "HISS": 1.98, "HSE06, relaxed": 1.65}, {"member": "cell 5, site 79 (Ga3)", "r²SCAN": 0.29, "HSE06": 1.42, "DD-PBE0": 2.13, "HISS": 1.83, "HSE06, relaxed": 1.44}, {"member": "cell 6, site 107 (Ga2Zn)", "r²SCAN": 0.52, "HSE06": 1.59, "DD-PBE0": 2.26, "HISS": 1.95, "HSE06, relaxed": 1.59}, {"member": "cell 6, site 89 (Ga2Zn)", "r²SCAN": 0.49, "HSE06": 1.56, "DD-PBE0": 2.23, "HISS": 1.84, "HSE06, relaxed": 1.57}, {"member": "cell 7, site 116 (Ga2Zn)", "r²SCAN": -0.53, "HSE06": 0.49, "DD-PBE0": 1.1, "HISS": 0.61, "HSE06, relaxed": 0.54}, {"member": "cell 7, site 87 (GaZn2)", "r²SCAN": 0.49, "HSE06": 1.6, "DD-PBE0": 2.28, "HISS": 1.91, "HSE06, relaxed": 1.62}, {"member": "cell 8, site 152 (Ga2Zn)", "r²SCAN": 0.05, "HSE06": 1.13, "DD-PBE0": 1.78, "HISS": 1.37, "HSE06, relaxed": 1.16}, {"member": "cell 8, site 98 (GaZn3)", "note": "Its charges' forms lie 3.1 Å apart.", "r²SCAN": 0.6, "HSE06": 1.84, "DD-PBE0": 2.58, "HISS": 2.42, "HSE06, relaxed": 1.87}], "agreement": {"margin": 0.05, "all methods": {"on_each_member's_sign": {"agree": 10, "disagree": 4, "too_close_to_tell": 2}, "on_each_pair's_order": {"agree": 88, "disagree": 4, "too_close_to_tell": 28}}, "HSE06 against r²SCAN": {"on_each_member's_sign": {"agree": 10, "disagree": 4, "too_close_to_tell": 2}, "on_each_pair's_order": {"agree": 98, "disagree": 0, "too_close_to_tell": 22}, "mean_difference": 1.12, "mean_absolute_difference_as_percent_of_the_mean_size": 326.9, "mean_absolute_difference_in_changes_between_members_as_percent_of_their_mean_size": 17.5}, "DD-PBE0 against r²SCAN": {"on_each_member's_sign": {"agree": 10, "disagree": 4, "too_close_to_tell": 2}, "on_each_pair's_order": {"agree": 95, "disagree": 1, "too_close_to_tell": 24}, "mean_difference": 1.8, "mean_absolute_difference_as_percent_of_the_mean_size": 524.7, "mean_absolute_difference_in_changes_between_members_as_percent_of_their_mean_size": 26.3}, "HISS against r²SCAN": {"on_each_member's_sign": {"agree": 10, "disagree": 4, "too_close_to_tell": 2}, "on_each_pair's_order": {"agree": 90, "disagree": 3, "too_close_to_tell": 27}, "mean_difference": 1.47, "mean_absolute_difference_as_percent_of_the_mean_size": 428.7, "mean_absolute_difference_in_changes_between_members_as_percent_of_their_mean_size": 44.7}, "HSE06, relaxed against r²SCAN": {"on_each_member's_sign": {"agree": 10, "disagree": 4, "too_close_to_tell": 2}, "on_each_pair's_order": {"agree": 97, "disagree": 0, "too_close_to_tell": 23}, "mean_difference": 1.14, "mean_absolute_difference_as_percent_of_the_mean_size": 332.5, "mean_absolute_difference_in_changes_between_members_as_percent_of_their_mean_size": 17.2}}}, {"quantity": "the level (0/−1) over the valence edge, in eV", "methods_and_checks": ["Plane-wave PAW DFT in our DFT code, in periodic amorphous cells of about 72 metal atoms that a learned potential quenched and r²SCAN relaxed. r²SCAN found the structures, and the hybrids are single points there. DD-PBE0 has 1/ε∞ of exact exchange, and HISS is a double range-separated hybrid. Each site is an O that was chosen at random, apart from its cell's others. \"HSE06, relaxed\" is no single point, but has each structure converged again in HSE06. At each charge DFT relaxed starting structures about the site. Where a first round of those gave a form of the wanted sort, with an even number of electrons, a learned potential proposed more. The lowest form of that sort was taken, which needn't be the lowest in the cell. Where hops were searched, it then settled, step by step, into any lower minimum that it reaches with its charge kept, either over less than 0.2 eV or, if that minimum is no hop away, by a way no higher than its lowest hop. The film wasn't annealed about it. At −1 it's the ion N³⁻ at the chosen O's site, or within 2.5 Å of it. At 0 that N has one hole, and at +1 it's bonded to a neighbouring O, wherever the two then lie. A lone N with two holes, or one that is bonded to several O, wasn't searched. A single hole counts as trapped if two atoms have at least 0.45 of its spin in r²SCAN, by Hirshfeld's moments. r²SCAN tends to spread a hole, and to distort the film too little about it. It may find none where a hybrid would, and the hybrids' single points may bind one too weakly. That, or a missed form, would make the correlation energy U too low. A formation energy has the Fermi level at the same method's conduction edge, counts N from ½N₂ and O from ½O₂ at rest, and has Kumagai and Oba's correction for a charge's images. A level (q/q′) is the Fermi level at which those charges' lowest forms tie. Unless they say otherwise, levels are counted from the same method's conduction edge in the perfect cell, with its atoms at rest, so a positive one is in the band. The valence edge is that cell's highest filled level, and a level under it means that the holes would rather be in the band. Two charges' forms may lie at different places, and what is calculated from both then includes the energy of that move. A site that has no such form, as one that traps nothing, has no value. At 30 sites of ten such defects in three compositions, r²SCAN's search was repeated with up to twice the starts and other random shakes. Of their 55 forms, 51 kept their energy within 0.05 eV. The other four differed by 0.3 to 0.5 eV (20 to 35% of r²SCAN's mean gap), two each way, so a search can miss a lower form. In cells four times as large, relaxed again in r²SCAN at the lower cutoff and with no new search, 55 formation energies moved by 0.13 eV, and 39 levels by 0.12 (root mean squares; both about 9% of that gap). Those of charged added O, of two holes and of two trapped electrons moved by up to 0.5. At the same structures, 16 r²SCAN levels differed in VASP by 0.04 eV, and 47 formation energies by 0.08 (root mean squares; 3 and 6% of that gap). From each method's conduction edge, 27 two-electron levels of added O, and of N, F or Cl in an O's place, lay on average 0.60 eV higher in r²SCAN than in the RPA with G₀W₀'s edge, and 0.42 higher in HSE06 (20 and 14% of G₀W₀'s gap). DD-PBE0's and HISS's differed from the RPA's by 2 and 4% of it (root mean squares). No energy or level of this defect in an amorphous film was compared with a measurement, so those and their trends with composition are unchecked. In crystals, the enthalpies of making Zn₃N₂, GaN and InN from their metals' oxides and N₂, with O₂ given off, were compared with measured ones, at 298 K and with r²SCAN's harmonic modes. HSE06's were 8% too low (0.39 eV for each N; a root mean square), which misses our bar of 0.2 eV, DD-PBE0's 8%, r²SCAN's 6% and HISS's 3%. HSE06's changes between metals were off by 22% of the measured changes, within our bar of 50%. In crystalline ZnO, the (0/−1) level's depth under the conduction edge was compared with a measured optical threshold. HSE06's was 45% too shallow (0.95 eV), which misses our bar of 0.3 eV, r²SCAN's 72%, DD-PBE0's 30% and HISS's 27%, though a threshold can overstate a level's depth. There HSE06 puts most of the neutral form's hole on N, as is observed. The level's change between oxides is unchecked. HSE06's gap of amorphous InGaZnO₄ is 21% under measured ones, and DD-PBE0's and HISS's are 8 to 9% over."], "members": [{"member": "cell 1, site 110 (GaZn3)", "r²SCAN": 0.53, "HSE06": 1.26, "DD-PBE0": 2.0, "HISS": 1.85, "HSE06, relaxed": 1.29}, {"member": "cell 1, site 138 (Ga2Zn2)", "r²SCAN": 0.44, "HSE06": 1.19, "DD-PBE0": 1.93, "HISS": 1.76, "HSE06, relaxed": 1.22}, {"member": "cell 2, site 102 (Ga3)", "r²SCAN": 0.98, "HSE06": 1.86, "DD-PBE0": 2.65, "HISS": 2.52, "HSE06, relaxed": 1.88}, {"member": "cell 2, site 115 (Ga2Zn)", "r²SCAN": 0.93, "HSE06": 1.84, "DD-PBE0": 2.65, "HISS": 2.56, "HSE06, relaxed": 1.86}, {"member": "cell 3, site 78 (GaZn2)", "r²SCAN": 1.07, "HSE06": 1.86, "DD-PBE0": 2.62, "HISS": 2.47, "HSE06, relaxed": 1.87}, {"member": "cell 3, site 89 (GaZn3)", "r²SCAN": 0.86, "HSE06": 1.67, "DD-PBE0": 2.43, "HISS": 2.32, "HSE06, relaxed": 1.68}, {"member": "cell 4, site 148 (Ga2Zn2)", "r²SCAN": 0.81, "HSE06": 1.52, "DD-PBE0": 2.24, "HISS": 2.03, "HSE06, relaxed": 1.56}, {"member": "cell 4, site 72 (Ga2Zn)", "r²SCAN": 0.33, "HSE06": 1.21, "DD-PBE0": 2.01, "HISS": 1.89, "HSE06, relaxed": 1.23}, {"member": "cell 5, site 101 (Ga2Zn)", "r²SCAN": 1.18, "HSE06": 2.04, "DD-PBE0": 2.81, "HISS": 2.67, "HSE06, relaxed": 2.04}, {"member": "cell 5, site 79 (Ga3)", "r²SCAN": 0.91, "HSE06": 1.79, "DD-PBE0": 2.57, "HISS": 2.45, "HSE06, relaxed": 1.79}, {"member": "cell 6, site 107 (Ga2Zn)", "r²SCAN": 1.33, "HSE06": 2.18, "DD-PBE0": 2.95, "HISS": 2.85, "HSE06, relaxed": 2.17}, {"member": "cell 6, site 89 (Ga2Zn)", "r²SCAN": 0.98, "HSE06": 1.79, "DD-PBE0": 2.57, "HISS": 2.52, "HSE06, relaxed": 1.79}, {"member": "cell 7, site 116 (Ga2Zn)", "r²SCAN": 0.85, "HSE06": 1.69, "DD-PBE0": 2.46, "HISS": 2.33, "HSE06, relaxed": 1.7}, {"member": "cell 7, site 87 (GaZn2)", "r²SCAN": 1.2, "HSE06": 2.06, "DD-PBE0": 2.83, "HISS": 2.73, "HSE06, relaxed": 2.07}, {"member": "cell 8, site 152 (Ga2Zn)", "r²SCAN": 0.91, "HSE06": 1.76, "DD-PBE0": 2.52, "HISS": 2.36, "HSE06, relaxed": 1.78}, {"member": "cell 8, site 98 (GaZn3)", "r²SCAN": 0.69, "HSE06": 1.49, "DD-PBE0": 2.25, "HISS": 2.08, "HSE06, relaxed": 1.52}], "agreement": {"margin": 0.05, "all methods": {"on_each_member's_sign": {"agree": 16, "disagree": 0}, "on_each_pair's_order": {"agree": 98, "disagree": 2, "too_close_to_tell": 20}}, "HSE06 against r²SCAN": {"on_each_member's_sign": {"agree": 16, "disagree": 0}, "on_each_pair's_order": {"agree": 101, "disagree": 0, "too_close_to_tell": 19}, "mean_difference": 0.826, "mean_absolute_difference_as_percent_of_the_mean_size": 94.4, "mean_absolute_difference_in_changes_between_members_as_percent_of_their_mean_size": 21.3}, "DD-PBE0 against r²SCAN": {"on_each_member's_sign": {"agree": 16, "disagree": 0}, "on_each_pair's_order": {"agree": 99, "disagree": 1, "too_close_to_tell": 20}, "mean_difference": 1.59, "mean_absolute_difference_as_percent_of_the_mean_size": 182.1, "mean_absolute_difference_in_changes_between_members_as_percent_of_their_mean_size": 29.1}, "HISS against r²SCAN": {"on_each_member's_sign": {"agree": 16, "disagree": 0}, "on_each_pair's_order": {"agree": 100, "disagree": 2, "too_close_to_tell": 18}, "mean_difference": 1.46, "mean_absolute_difference_as_percent_of_the_mean_size": 167.1, "mean_absolute_difference_in_changes_between_members_as_percent_of_their_mean_size": 39.0}, "HSE06, relaxed against r²SCAN": {"on_each_member's_sign": {"agree": 16, "disagree": 0}, "on_each_pair's_order": {"agree": 102, "disagree": 0, "too_close_to_tell": 18}, "mean_difference": 0.841, "mean_absolute_difference_as_percent_of_the_mean_size": 96.1, "mean_absolute_difference_in_changes_between_members_as_percent_of_their_mean_size": 19.5}}}, {"quantity": "the correlation energy U, which is the second electron's level less the first's, in eV", "methods_and_checks": ["Plane-wave PAW DFT in our DFT code, in periodic amorphous cells of about 72 metal atoms that a learned potential quenched and r²SCAN relaxed. r²SCAN found the structures, and the hybrids are single points there. DD-PBE0 has 1/ε∞ of exact exchange, and HISS is a double range-separated hybrid. Each site is an O that was chosen at random, apart from its cell's others. \"HSE06, relaxed\" is no single point, but has each structure converged again in HSE06. At each charge DFT relaxed starting structures about the site. Where a first round of those gave a form of the wanted sort, with an even number of electrons, a learned potential proposed more. The lowest form of that sort was taken, which needn't be the lowest in the cell. Where hops were searched, it then settled, step by step, into any lower minimum that it reaches with its charge kept, either over less than 0.2 eV or, if that minimum is no hop away, by a way no higher than its lowest hop. The film wasn't annealed about it. At −1 it's the ion N³⁻ at the chosen O's site, or within 2.5 Å of it. At 0 that N has one hole, and at +1 it's bonded to a neighbouring O, wherever the two then lie. A lone N with two holes, or one that is bonded to several O, wasn't searched. A single hole counts as trapped if two atoms have at least 0.45 of its spin in r²SCAN, by Hirshfeld's moments. r²SCAN tends to spread a hole, and to distort the film too little about it. It may find none where a hybrid would, and the hybrids' single points may bind one too weakly. That, or a missed form, would make the correlation energy U too low. A formation energy has the Fermi level at the same method's conduction edge, counts N from ½N₂ and O from ½O₂ at rest, and has Kumagai and Oba's correction for a charge's images. A level (q/q′) is the Fermi level at which those charges' lowest forms tie. Unless they say otherwise, levels are counted from the same method's conduction edge in the perfect cell, with its atoms at rest, so a positive one is in the band. The valence edge is that cell's highest filled level, and a level under it means that the holes would rather be in the band. Two charges' forms may lie at different places, and what is calculated from both then includes the energy of that move. A site that has no such form, as one that traps nothing, has no value. At 30 sites of ten such defects in three compositions, r²SCAN's search was repeated with up to twice the starts and other random shakes. Of their 55 forms, 51 kept their energy within 0.05 eV. The other four differed by 0.3 to 0.5 eV (20 to 35% of r²SCAN's mean gap), two each way, so a search can miss a lower form. In cells four times as large, relaxed again in r²SCAN at the lower cutoff and with no new search, 55 formation energies moved by 0.13 eV, and 39 levels by 0.12 (root mean squares; both about 9% of that gap). Those of charged added O, of two holes and of two trapped electrons moved by up to 0.5. At the same structures, 16 r²SCAN levels differed in VASP by 0.04 eV, and 47 formation energies by 0.08 (root mean squares; 3 and 6% of that gap). From each method's conduction edge, 27 two-electron levels of added O, and of N, F or Cl in an O's place, lay on average 0.60 eV higher in r²SCAN than in the RPA with G₀W₀'s edge, and 0.42 higher in HSE06 (20 and 14% of G₀W₀'s gap). DD-PBE0's and HISS's differed from the RPA's by 2 and 4% of it (root mean squares). No energy or level of this defect in an amorphous film was compared with a measurement, so those and their trends with composition are unchecked. In crystals, the enthalpies of making Zn₃N₂, GaN and InN from their metals' oxides and N₂, with O₂ given off, were compared with measured ones, at 298 K and with r²SCAN's harmonic modes. HSE06's were 8% too low (0.39 eV for each N; a root mean square), which misses our bar of 0.2 eV, DD-PBE0's 8%, r²SCAN's 6% and HISS's 3%. HSE06's changes between metals were off by 22% of the measured changes, within our bar of 50%. In crystalline ZnO, the (0/−1) level's depth under the conduction edge was compared with a measured optical threshold. HSE06's was 45% too shallow (0.95 eV), which misses our bar of 0.3 eV, r²SCAN's 72%, DD-PBE0's 30% and HISS's 27%, though a threshold can overstate a level's depth. There HSE06 puts most of the neutral form's hole on N, as is observed. The level's change between oxides is unchecked. HSE06's gap of amorphous InGaZnO₄ is 21% under measured ones, and DD-PBE0's and HISS's are 8 to 9% over."], "members": [{"member": "cell 1, site 110 (GaZn3)", "r²SCAN": 0.23, "HSE06": -0.27, "DD-PBE0": -0.23, "HISS": -0.08, "HSE06, relaxed": -0.24}, {"member": "cell 1, site 138 (Ga2Zn2)", "r²SCAN": 0.6, "HSE06": 0.23, "DD-PBE0": 0.26, "HISS": 0.32, "HSE06, relaxed": 0.24}, {"member": "cell 2, site 102 (Ga3)", "r²SCAN": 0.41, "HSE06": 0.19, "DD-PBE0": 0.31, "HISS": 0.54, "HSE06, relaxed": 0.18}, {"member": "cell 2, site 115 (Ga2Zn)", "r²SCAN": 1.06, "HSE06": 0.78, "DD-PBE0": 0.9, "HISS": 1.19, "HSE06, relaxed": 0.78}, {"member": "cell 3, site 78 (GaZn2)", "r²SCAN": 0.62, "HSE06": 0.32, "DD-PBE0": 0.46, "HISS": 0.63, "HSE06, relaxed": 0.3}, {"member": "cell 3, site 89 (GaZn3)", "r²SCAN": 0.57, "HSE06": 0.25, "DD-PBE0": 0.33, "HISS": 0.57, "HSE06, relaxed": 0.24}, {"member": "cell 4, site 148 (Ga2Zn2)", "r²SCAN": 0.94, "HSE06": 0.52, "DD-PBE0": 0.54, "HISS": 0.63, "HSE06, relaxed": 0.54}, {"member": "cell 4, site 72 (Ga2Zn)", "r²SCAN": 0.29, "HSE06": 0.08, "DD-PBE0": 0.18, "HISS": 0.31, "HSE06, relaxed": 0.08}, {"member": "cell 5, site 101 (Ga2Zn)", "r²SCAN": 0.71, "HSE06": 0.41, "DD-PBE0": 0.49, "HISS": 0.68, "HSE06, relaxed": 0.39}, {"member": "cell 5, site 79 (Ga3)", "r²SCAN": 0.62, "HSE06": 0.37, "DD-PBE0": 0.44, "HISS": 0.62, "HSE06, relaxed": 0.36}, {"member": "cell 6, site 107 (Ga2Zn)", "r²SCAN": 0.82, "HSE06": 0.59, "DD-PBE0": 0.69, "HISS": 0.9, "HSE06, relaxed": 0.58}, {"member": "cell 6, site 89 (Ga2Zn)", "r²SCAN": 0.49, "HSE06": 0.23, "DD-PBE0": 0.35, "HISS": 0.68, "HSE06, relaxed": 0.22}, {"member": "cell 7, site 116 (Ga2Zn)", "r²SCAN": 1.38, "HSE06": 1.2, "DD-PBE0": 1.36, "HISS": 1.72, "HSE06, relaxed": 1.16}, {"member": "cell 7, site 87 (GaZn2)", "r²SCAN": 0.7, "HSE06": 0.46, "DD-PBE0": 0.55, "HISS": 0.82, "HSE06, relaxed": 0.45}, {"member": "cell 8, site 152 (Ga2Zn)", "r²SCAN": 0.86, "HSE06": 0.63, "DD-PBE0": 0.74, "HISS": 0.99, "HSE06, relaxed": 0.62}, {"member": "cell 8, site 98 (GaZn3)", "note": "Its charges' forms lie up to 3.2 Å apart.", "r²SCAN": 0.08, "HSE06": -0.35, "DD-PBE0": -0.33, "HISS": -0.34, "HSE06, relaxed": -0.35}], "agreement": {"margin": 0.05, "all methods": {"on_each_member's_sign": {"agree": 14, "disagree": 2}, "on_each_pair's_order": {"agree": 94, "disagree": 7, "too_close_to_tell": 19}}, "HSE06 against r²SCAN": {"on_each_member's_sign": {"agree": 14, "disagree": 2}, "on_each_pair's_order": {"agree": 105, "disagree": 2, "too_close_to_tell": 13}, "mean_difference": -0.296, "mean_absolute_difference_as_percent_of_the_mean_size": 45.7, "mean_absolute_difference_in_changes_between_members_as_percent_of_their_mean_size": 27.3}, "DD-PBE0 against r²SCAN": {"on_each_member's_sign": {"agree": 14, "disagree": 2}, "on_each_pair's_order": {"agree": 101, "disagree": 3, "too_close_to_tell": 16}, "mean_difference": -0.209, "mean_absolute_difference_as_percent_of_the_mean_size": 32.2, "mean_absolute_difference_in_changes_between_members_as_percent_of_their_mean_size": 38.1}, "HISS against r²SCAN": {"on_each_member's_sign": {"agree": 14, "disagree": 2}, "on_each_pair's_order": {"agree": 96, "disagree": 7, "too_close_to_tell": 17}, "mean_difference": -0.0125, "mean_absolute_difference_as_percent_of_the_mean_size": 24.1, "mean_absolute_difference_in_changes_between_members_as_percent_of_their_mean_size": 63.4}, "HSE06, relaxed against r²SCAN": {"on_each_member's_sign": {"agree": 14, "disagree": 2}, "on_each_pair's_order": {"agree": 106, "disagree": 1, "too_close_to_tell": 13}, "mean_difference": -0.302, "mean_absolute_difference_as_percent_of_the_mean_size": 46.5, "mean_absolute_difference_in_changes_between_members_as_percent_of_their_mean_size": 24.0}}}, {"quantity": "the formation energy at charge +1, in eV", "methods_and_checks": ["Plane-wave PAW DFT in our DFT code, in periodic amorphous cells of about 72 metal atoms that a learned potential quenched and r²SCAN relaxed. r²SCAN found the structures, and the hybrids are single points there. DD-PBE0 has 1/ε∞ of exact exchange, and HISS is a double range-separated hybrid. Each site is an O that was chosen at random, apart from its cell's others. \"HSE06, relaxed\" is no single point, but has each structure converged again in HSE06. At each charge DFT relaxed starting structures about the site. Where a first round of those gave a form of the wanted sort, with an even number of electrons, a learned potential proposed more. The lowest form of that sort was taken, which needn't be the lowest in the cell. Where hops were searched, it then settled, step by step, into any lower minimum that it reaches with its charge kept, either over less than 0.2 eV or, if that minimum is no hop away, by a way no higher than its lowest hop. The film wasn't annealed about it. At −1 it's the ion N³⁻ at the chosen O's site, or within 2.5 Å of it. At 0 that N has one hole, and at +1 it's bonded to a neighbouring O, wherever the two then lie. A lone N with two holes, or one that is bonded to several O, wasn't searched. A single hole counts as trapped if two atoms have at least 0.45 of its spin in r²SCAN, by Hirshfeld's moments. r²SCAN tends to spread a hole, and to distort the film too little about it. It may find none where a hybrid would, and the hybrids' single points may bind one too weakly. That, or a missed form, would make the correlation energy U too low. A formation energy has the Fermi level at the same method's conduction edge, counts N from ½N₂ and O from ½O₂ at rest, and has Kumagai and Oba's correction for a charge's images. A level (q/q′) is the Fermi level at which those charges' lowest forms tie. Unless they say otherwise, levels are counted from the same method's conduction edge in the perfect cell, with its atoms at rest, so a positive one is in the band. The valence edge is that cell's highest filled level, and a level under it means that the holes would rather be in the band. Two charges' forms may lie at different places, and what is calculated from both then includes the energy of that move. A site that has no such form, as one that traps nothing, has no value. At 30 sites of ten such defects in three compositions, r²SCAN's search was repeated with up to twice the starts and other random shakes. Of their 55 forms, 51 kept their energy within 0.05 eV. The other four differed by 0.3 to 0.5 eV (20 to 35% of r²SCAN's mean gap), two each way, so a search can miss a lower form. In cells four times as large, relaxed again in r²SCAN at the lower cutoff and with no new search, 55 formation energies moved by 0.13 eV, and 39 levels by 0.12 (root mean squares; both about 9% of that gap). Those of charged added O, of two holes and of two trapped electrons moved by up to 0.5. At the same structures, 16 r²SCAN levels differed in VASP by 0.04 eV, and 47 formation energies by 0.08 (root mean squares; 3 and 6% of that gap). From each method's conduction edge, 27 two-electron levels of added O, and of N, F or Cl in an O's place, lay on average 0.60 eV higher in r²SCAN than in the RPA with G₀W₀'s edge, and 0.42 higher in HSE06 (20 and 14% of G₀W₀'s gap). DD-PBE0's and HISS's differed from the RPA's by 2 and 4% of it (root mean squares). No energy or level of this defect in an amorphous film was compared with a measurement, so those and their trends with composition are unchecked. In crystals, the enthalpies of making Zn₃N₂, GaN and InN from their metals' oxides and N₂, with O₂ given off, were compared with measured ones, at 298 K and with r²SCAN's harmonic modes. HSE06's were 8% too low (0.39 eV for each N; a root mean square), which misses our bar of 0.2 eV, DD-PBE0's 8%, r²SCAN's 6% and HISS's 3%. HSE06's changes between metals were off by 22% of the measured changes, within our bar of 50%. In crystalline ZnO, the (0/−1) level's depth under the conduction edge was compared with a measured optical threshold. HSE06's was 45% too shallow (0.95 eV), which misses our bar of 0.3 eV, r²SCAN's 72%, DD-PBE0's 30% and HISS's 27%, though a threshold can overstate a level's depth. There HSE06 puts most of the neutral form's hole on N, as is observed. The level's change between oxides is unchecked. HSE06's gap of amorphous InGaZnO₄ is 21% under measured ones, and DD-PBE0's and HISS's are 8 to 9% over."], "members": [{"member": "cell 1, site 110 (GaZn3)", "r²SCAN": 5.92, "HSE06": 6.17, "DD-PBE0": 6.8, "HISS": 6.87, "HSE06, relaxed": 6.17}, {"member": "cell 1, site 138 (Ga2Zn2)", "r²SCAN": 6.54, "HSE06": 6.81, "DD-PBE0": 7.43, "HISS": 7.47, "HSE06, relaxed": 6.81}, {"member": "cell 2, site 102 (Ga3)", "r²SCAN": 6.01, "HSE06": 6.26, "DD-PBE0": 6.88, "HISS": 6.96, "HSE06, relaxed": 6.26}, {"member": "cell 2, site 115 (Ga2Zn)", "r²SCAN": 6.49, "HSE06": 6.68, "DD-PBE0": 7.26, "HISS": 7.34, "HSE06, relaxed": 6.68}, {"member": "cell 3, site 78 (GaZn2)", "r²SCAN": 5.6, "HSE06": 5.88, "DD-PBE0": 6.52, "HISS": 6.53, "HSE06, relaxed": 5.87}, {"member": "cell 3, site 89 (GaZn3)", "r²SCAN": 5.92, "HSE06": 6.17, "DD-PBE0": 6.79, "HISS": 6.88, "HSE06, relaxed": 6.17}, {"member": "cell 4, site 148 (Ga2Zn2)", "r²SCAN": 6.25, "HSE06": 6.55, "DD-PBE0": 7.17, "HISS": 7.25, "HSE06, relaxed": 6.55}, {"member": "cell 4, site 72 (Ga2Zn)", "r²SCAN": 6.13, "HSE06": 6.35, "DD-PBE0": 6.94, "HISS": 6.93, "HSE06, relaxed": 6.36}, {"member": "cell 5, site 101 (Ga2Zn)", "r²SCAN": 5.62, "HSE06": 5.82, "DD-PBE0": 6.41, "HISS": 6.45, "HSE06, relaxed": 5.82}, {"member": "cell 5, site 79 (Ga3)", "r²SCAN": 5.9, "HSE06": 6.12, "DD-PBE0": 6.68, "HISS": 6.69, "HSE06, relaxed": 6.12}, {"member": "cell 6, site 107 (Ga2Zn)", "r²SCAN": 5.72, "HSE06": 5.98, "DD-PBE0": 6.6, "HISS": 6.64, "HSE06, relaxed": 5.98}, {"member": "cell 6, site 89 (Ga2Zn)", "r²SCAN": 5.48, "HSE06": 5.73, "DD-PBE0": 6.36, "HISS": 6.48, "HSE06, relaxed": 5.73}, {"member": "cell 7, site 116 (Ga2Zn)", "r²SCAN": 6.81, "HSE06": 7.12, "DD-PBE0": 7.78, "HISS": 7.96, "HSE06, relaxed": 7.1}, {"member": "cell 7, site 87 (GaZn2)", "r²SCAN": 5.86, "HSE06": 6.12, "DD-PBE0": 6.72, "HISS": 6.8, "HSE06, relaxed": 6.12}, {"member": "cell 8, site 152 (Ga2Zn)", "r²SCAN": 5.72, "HSE06": 5.96, "DD-PBE0": 6.58, "HISS": 6.68, "HSE06, relaxed": 5.96}, {"member": "cell 8, site 98 (GaZn3)", "r²SCAN": 5.44, "HSE06": 5.6, "DD-PBE0": 6.16, "HISS": 6.06, "HSE06, relaxed": 5.6}], "agreement": {"margin": 0.05, "all methods": {"on_each_member's_sign": {"agree": 16, "disagree": 0}, "on_each_pair's_order": {"agree": 104, "disagree": 0, "too_close_to_tell": 16}}, "HSE06 against r²SCAN": {"on_each_member's_sign": {"agree": 16, "disagree": 0}, "on_each_pair's_order": {"agree": 110, "disagree": 0, "too_close_to_tell": 10}, "mean_difference": 0.244, "mean_absolute_difference_as_percent_of_the_mean_size": 4.1, "mean_absolute_difference_in_changes_between_members_as_percent_of_their_mean_size": 9.9}, "DD-PBE0 against r²SCAN": {"on_each_member's_sign": {"agree": 16, "disagree": 0}, "on_each_pair's_order": {"agree": 111, "disagree": 0, "too_close_to_tell": 9}, "mean_difference": 0.854, "mean_absolute_difference_as_percent_of_the_mean_size": 14.3, "mean_absolute_difference_in_changes_between_members_as_percent_of_their_mean_size": 16.2}, "HISS against r²SCAN": {"on_each_member's_sign": {"agree": 16, "disagree": 0}, "on_each_pair's_order": {"agree": 106, "disagree": 0, "too_close_to_tell": 14}, "mean_difference": 0.911, "mean_absolute_difference_as_percent_of_the_mean_size": 15.3, "mean_absolute_difference_in_changes_between_members_as_percent_of_their_mean_size": 27.7}, "HSE06, relaxed against r²SCAN": {"on_each_member's_sign": {"agree": 16, "disagree": 0}, "on_each_pair's_order": {"agree": 110, "disagree": 0, "too_close_to_tell": 10}, "mean_difference": 0.243, "mean_absolute_difference_as_percent_of_the_mean_size": 4.1, "mean_absolute_difference_in_changes_between_members_as_percent_of_their_mean_size": 9.1}}}, {"quantity": "the formation energy at charge 0, in eV", "methods_and_checks": ["Plane-wave PAW DFT in our DFT code, in periodic amorphous cells of about 72 metal atoms that a learned potential quenched and r²SCAN relaxed. r²SCAN found the structures, and the hybrids are single points there. DD-PBE0 has 1/ε∞ of exact exchange, and HISS is a double range-separated hybrid. Each site is an O that was chosen at random, apart from its cell's others. \"HSE06, relaxed\" is no single point, but has each structure converged again in HSE06. At each charge DFT relaxed starting structures about the site. Where a first round of those gave a form of the wanted sort, with an even number of electrons, a learned potential proposed more. The lowest form of that sort was taken, which needn't be the lowest in the cell. Where hops were searched, it then settled, step by step, into any lower minimum that it reaches with its charge kept, either over less than 0.2 eV or, if that minimum is no hop away, by a way no higher than its lowest hop. The film wasn't annealed about it. At −1 it's the ion N³⁻ at the chosen O's site, or within 2.5 Å of it. At 0 that N has one hole, and at +1 it's bonded to a neighbouring O, wherever the two then lie. A lone N with two holes, or one that is bonded to several O, wasn't searched. A single hole counts as trapped if two atoms have at least 0.45 of its spin in r²SCAN, by Hirshfeld's moments. r²SCAN tends to spread a hole, and to distort the film too little about it. It may find none where a hybrid would, and the hybrids' single points may bind one too weakly. That, or a missed form, would make the correlation energy U too low. A formation energy has the Fermi level at the same method's conduction edge, counts N from ½N₂ and O from ½O₂ at rest, and has Kumagai and Oba's correction for a charge's images. A level (q/q′) is the Fermi level at which those charges' lowest forms tie. Unless they say otherwise, levels are counted from the same method's conduction edge in the perfect cell, with its atoms at rest, so a positive one is in the band. The valence edge is that cell's highest filled level, and a level under it means that the holes would rather be in the band. Two charges' forms may lie at different places, and what is calculated from both then includes the energy of that move. A site that has no such form, as one that traps nothing, has no value. At 30 sites of ten such defects in three compositions, r²SCAN's search was repeated with up to twice the starts and other random shakes. Of their 55 forms, 51 kept their energy within 0.05 eV. The other four differed by 0.3 to 0.5 eV (20 to 35% of r²SCAN's mean gap), two each way, so a search can miss a lower form. In cells four times as large, relaxed again in r²SCAN at the lower cutoff and with no new search, 55 formation energies moved by 0.13 eV, and 39 levels by 0.12 (root mean squares; both about 9% of that gap). Those of charged added O, of two holes and of two trapped electrons moved by up to 0.5. At the same structures, 16 r²SCAN levels differed in VASP by 0.04 eV, and 47 formation energies by 0.08 (root mean squares; 3 and 6% of that gap). From each method's conduction edge, 27 two-electron levels of added O, and of N, F or Cl in an O's place, lay on average 0.60 eV higher in r²SCAN than in the RPA with G₀W₀'s edge, and 0.42 higher in HSE06 (20 and 14% of G₀W₀'s gap). DD-PBE0's and HISS's differed from the RPA's by 2 and 4% of it (root mean squares). No energy or level of this defect in an amorphous film was compared with a measurement, so those and their trends with composition are unchecked. In crystals, the enthalpies of making Zn₃N₂, GaN and InN from their metals' oxides and N₂, with O₂ given off, were compared with measured ones, at 298 K and with r²SCAN's harmonic modes. HSE06's were 8% too low (0.39 eV for each N; a root mean square), which misses our bar of 0.2 eV, DD-PBE0's 8%, r²SCAN's 6% and HISS's 3%. HSE06's changes between metals were off by 22% of the measured changes, within our bar of 50%. In crystalline ZnO, the (0/−1) level's depth under the conduction edge was compared with a measured optical threshold. HSE06's was 45% too shallow (0.95 eV), which misses our bar of 0.3 eV, r²SCAN's 72%, DD-PBE0's 30% and HISS's 27%, though a threshold can overstate a level's depth. There HSE06 puts most of the neutral form's hole on N, as is observed. The level's change between oxides is unchecked. HSE06's gap of amorphous InGaZnO₄ is 21% under measured ones, and DD-PBE0's and HISS's are 8 to 9% over."], "members": [{"member": "cell 1, site 110 (GaZn3)", "r²SCAN": 4.53, "HSE06": 4.78, "DD-PBE0": 4.84, "HISS": 4.94, "HSE06, relaxed": 4.75}, {"member": "cell 1, site 138 (Ga2Zn2)", "r²SCAN": 4.68, "HSE06": 4.86, "DD-PBE0": 4.91, "HISS": 5.03, "HSE06, relaxed": 4.84}, {"member": "cell 2, site 102 (Ga3)", "r²SCAN": 4.69, "HSE06": 4.79, "DD-PBE0": 4.81, "HISS": 4.87, "HSE06, relaxed": 4.79}, {"member": "cell 2, site 115 (Ga2Zn)", "r²SCAN": 4.48, "HSE06": 4.59, "DD-PBE0": 4.6, "HISS": 4.65, "HSE06, relaxed": 4.59}, {"member": "cell 3, site 78 (GaZn2)", "r²SCAN": 4.44, "HSE06": 4.57, "DD-PBE0": 4.57, "HISS": 4.61, "HSE06, relaxed": 4.56}, {"member": "cell 3, site 89 (GaZn3)", "r²SCAN": 4.6, "HSE06": 4.74, "DD-PBE0": 4.78, "HISS": 4.87, "HSE06, relaxed": 4.74}, {"member": "cell 4, site 148 (Ga2Zn2)", "r²SCAN": 4.51, "HSE06": 4.73, "DD-PBE0": 4.78, "HISS": 4.9, "HSE06, relaxed": 4.7}, {"member": "cell 4, site 72 (Ga2Zn)", "note": "Its own metals are Ga2Zn2.", "r²SCAN": 4.55, "HSE06": 4.65, "DD-PBE0": 4.67, "HISS": 4.76, "HSE06, relaxed": 4.65}, {"member": "cell 5, site 101 (Ga2Zn)", "r²SCAN": 4.16, "HSE06": 4.29, "DD-PBE0": 4.29, "HISS": 4.34, "HSE06, relaxed": 4.28}, {"member": "cell 5, site 79 (Ga3)", "r²SCAN": 4.27, "HSE06": 4.37, "DD-PBE0": 4.37, "HISS": 4.42, "HSE06, relaxed": 4.37}, {"member": "cell 6, site 107 (Ga2Zn)", "r²SCAN": 4.48, "HSE06": 4.6, "DD-PBE0": 4.62, "HISS": 4.68, "HSE06, relaxed": 4.6}, {"member": "cell 6, site 89 (Ga2Zn)", "r²SCAN": 4.2, "HSE06": 4.33, "DD-PBE0": 4.35, "HISS": 4.41, "HSE06, relaxed": 4.32}, {"member": "cell 7, site 116 (Ga2Zn)", "r²SCAN": 4.43, "HSE06": 4.53, "DD-PBE0": 4.53, "HISS": 4.59, "HSE06, relaxed": 4.52}, {"member": "cell 7, site 87 (GaZn2)", "r²SCAN": 4.5, "HSE06": 4.63, "DD-PBE0": 4.65, "HISS": 4.72, "HSE06, relaxed": 4.63}, {"member": "cell 8, site 152 (Ga2Zn)", "r²SCAN": 4.43, "HSE06": 4.53, "DD-PBE0": 4.54, "HISS": 4.59, "HSE06, relaxed": 4.53}, {"member": "cell 8, site 98 (GaZn3)", "r²SCAN": 4.7, "HSE06": 4.88, "DD-PBE0": 4.92, "HISS": 5.02, "HSE06, relaxed": 4.87}], "agreement": {"margin": 0.05, "all methods": {"on_each_member's_sign": {"agree": 16, "disagree": 0}, "on_each_pair's_order": {"agree": 86, "disagree": 2, "too_close_to_tell": 32}}, "HSE06 against r²SCAN": {"on_each_member's_sign": {"agree": 16, "disagree": 0}, "on_each_pair's_order": {"agree": 87, "disagree": 0, "too_close_to_tell": 33}, "mean_difference": 0.139, "mean_absolute_difference_as_percent_of_the_mean_size": 3.1, "mean_absolute_difference_in_changes_between_members_as_percent_of_their_mean_size": 26.6}, "DD-PBE0 against r²SCAN": {"on_each_member's_sign": {"agree": 16, "disagree": 0}, "on_each_pair's_order": {"agree": 86, "disagree": 1, "too_close_to_tell": 33}, "mean_difference": 0.161, "mean_absolute_difference_as_percent_of_the_mean_size": 3.6, "mean_absolute_difference_in_changes_between_members_as_percent_of_their_mean_size": 37.5}, "HISS against r²SCAN": {"on_each_member's_sign": {"agree": 16, "disagree": 0}, "on_each_pair's_order": {"agree": 87, "disagree": 2, "too_close_to_tell": 31}, "mean_difference": 0.234, "mean_absolute_difference_as_percent_of_the_mean_size": 5.2, "mean_absolute_difference_in_changes_between_members_as_percent_of_their_mean_size": 51.7}, "HSE06, relaxed against r²SCAN": {"on_each_member's_sign": {"agree": 16, "disagree": 0}, "on_each_pair's_order": {"agree": 87, "disagree": 0, "too_close_to_tell": 33}, "mean_difference": 0.131, "mean_absolute_difference_as_percent_of_the_mean_size": 2.9, "mean_absolute_difference_in_changes_between_members_as_percent_of_their_mean_size": 22.0}}}, {"quantity": "the formation energy at charge −1, in eV", "methods_and_checks": ["Plane-wave PAW DFT in our DFT code, in periodic amorphous cells of about 72 metal atoms that a learned potential quenched and r²SCAN relaxed. r²SCAN found the structures, and the hybrids are single points there. DD-PBE0 has 1/ε∞ of exact exchange, and HISS is a double range-separated hybrid. Each site is an O that was chosen at random, apart from its cell's others. \"HSE06, relaxed\" is no single point, but has each structure converged again in HSE06. At each charge DFT relaxed starting structures about the site. Where a first round of those gave a form of the wanted sort, with an even number of electrons, a learned potential proposed more. The lowest form of that sort was taken, which needn't be the lowest in the cell. Where hops were searched, it then settled, step by step, into any lower minimum that it reaches with its charge kept, either over less than 0.2 eV or, if that minimum is no hop away, by a way no higher than its lowest hop. The film wasn't annealed about it. At −1 it's the ion N³⁻ at the chosen O's site, or within 2.5 Å of it. At 0 that N has one hole, and at +1 it's bonded to a neighbouring O, wherever the two then lie. A lone N with two holes, or one that is bonded to several O, wasn't searched. A single hole counts as trapped if two atoms have at least 0.45 of its spin in r²SCAN, by Hirshfeld's moments. r²SCAN tends to spread a hole, and to distort the film too little about it. It may find none where a hybrid would, and the hybrids' single points may bind one too weakly. That, or a missed form, would make the correlation energy U too low. A formation energy has the Fermi level at the same method's conduction edge, counts N from ½N₂ and O from ½O₂ at rest, and has Kumagai and Oba's correction for a charge's images. A level (q/q′) is the Fermi level at which those charges' lowest forms tie. Unless they say otherwise, levels are counted from the same method's conduction edge in the perfect cell, with its atoms at rest, so a positive one is in the band. The valence edge is that cell's highest filled level, and a level under it means that the holes would rather be in the band. Two charges' forms may lie at different places, and what is calculated from both then includes the energy of that move. A site that has no such form, as one that traps nothing, has no value. At 30 sites of ten such defects in three compositions, r²SCAN's search was repeated with up to twice the starts and other random shakes. Of their 55 forms, 51 kept their energy within 0.05 eV. The other four differed by 0.3 to 0.5 eV (20 to 35% of r²SCAN's mean gap), two each way, so a search can miss a lower form. In cells four times as large, relaxed again in r²SCAN at the lower cutoff and with no new search, 55 formation energies moved by 0.13 eV, and 39 levels by 0.12 (root mean squares; both about 9% of that gap). Those of charged added O, of two holes and of two trapped electrons moved by up to 0.5. At the same structures, 16 r²SCAN levels differed in VASP by 0.04 eV, and 47 formation energies by 0.08 (root mean squares; 3 and 6% of that gap). From each method's conduction edge, 27 two-electron levels of added O, and of N, F or Cl in an O's place, lay on average 0.60 eV higher in r²SCAN than in the RPA with G₀W₀'s edge, and 0.42 higher in HSE06 (20 and 14% of G₀W₀'s gap). DD-PBE0's and HISS's differed from the RPA's by 2 and 4% of it (root mean squares). No energy or level of this defect in an amorphous film was compared with a measurement, so those and their trends with composition are unchecked. In crystals, the enthalpies of making Zn₃N₂, GaN and InN from their metals' oxides and N₂, with O₂ given off, were compared with measured ones, at 298 K and with r²SCAN's harmonic modes. HSE06's were 8% too low (0.39 eV for each N; a root mean square), which misses our bar of 0.2 eV, DD-PBE0's 8%, r²SCAN's 6% and HISS's 3%. HSE06's changes between metals were off by 22% of the measured changes, within our bar of 50%. In crystalline ZnO, the (0/−1) level's depth under the conduction edge was compared with a measured optical threshold. HSE06's was 45% too shallow (0.95 eV), which misses our bar of 0.3 eV, r²SCAN's 72%, DD-PBE0's 30% and HISS's 27%, though a threshold can overstate a level's depth. There HSE06 puts most of the neutral form's hole on N, as is observed. The level's change between oxides is unchecked. HSE06's gap of amorphous InGaZnO₄ is 21% under measured ones, and DD-PBE0's and HISS's are 8 to 9% over."], "members": [{"member": "cell 1, site 110 (GaZn3)", "r²SCAN": 3.36, "HSE06": 3.12, "DD-PBE0": 2.65, "HISS": 2.92, "HSE06, relaxed": 3.1}, {"member": "cell 1, site 138 (Ga2Zn2)", "r²SCAN": 3.42, "HSE06": 3.13, "DD-PBE0": 2.65, "HISS": 2.92, "HSE06, relaxed": 3.11}, {"member": "cell 2, site 102 (Ga3)", "r²SCAN": 3.78, "HSE06": 3.52, "DD-PBE0": 3.04, "HISS": 3.33, "HSE06, relaxed": 3.5}, {"member": "cell 2, site 115 (Ga2Zn)", "r²SCAN": 3.52, "HSE06": 3.29, "DD-PBE0": 2.83, "HISS": 3.15, "HSE06, relaxed": 3.28}, {"member": "cell 3, site 78 (GaZn2)", "note": "Its own metals are GaZn3.", "r²SCAN": 3.89, "HSE06": 3.58, "DD-PBE0": 3.08, "HISS": 3.33, "HSE06, relaxed": 3.56}, {"member": "cell 3, site 89 (GaZn3)", "r²SCAN": 3.83, "HSE06": 3.56, "DD-PBE0": 3.09, "HISS": 3.42, "HSE06, relaxed": 3.54}, {"member": "cell 4, site 148 (Ga2Zn2)", "r²SCAN": 3.71, "HSE06": 3.42, "DD-PBE0": 2.92, "HISS": 3.17, "HSE06, relaxed": 3.4}, {"member": "cell 4, site 72 (Ga2Zn)", "note": "Its own metals are Ga2Zn2.", "r²SCAN": 3.27, "HSE06": 3.03, "DD-PBE0": 2.58, "HISS": 2.89, "HSE06, relaxed": 3.01}, {"member": "cell 5, site 101 (Ga2Zn)", "r²SCAN": 3.42, "HSE06": 3.16, "DD-PBE0": 2.67, "HISS": 2.91, "HSE06, relaxed": 3.13}, {"member": "cell 5, site 79 (Ga3)", "r²SCAN": 3.27, "HSE06": 2.99, "DD-PBE0": 2.5, "HISS": 2.78, "HSE06, relaxed": 2.97}, {"member": "cell 6, site 107 (Ga2Zn)", "r²SCAN": 4.05, "HSE06": 3.81, "DD-PBE0": 3.34, "HISS": 3.62, "HSE06, relaxed": 3.79}, {"member": "cell 6, site 89 (Ga2Zn)", "note": "Its own metals are Ga2Zn2.", "r²SCAN": 3.42, "HSE06": 3.15, "DD-PBE0": 2.69, "HISS": 3.02, "HSE06, relaxed": 3.13}, {"member": "cell 7, site 116 (Ga2Zn)", "note": "Its own metals are Ga2Zn2.", "r²SCAN": 3.43, "HSE06": 3.13, "DD-PBE0": 2.64, "HISS": 2.94, "HSE06, relaxed": 3.11}, {"member": "cell 7, site 87 (GaZn2)", "note": "Its own metals are Ga2Zn2.", "r²SCAN": 3.85, "HSE06": 3.6, "DD-PBE0": 3.13, "HISS": 3.47, "HSE06, relaxed": 3.58}, {"member": "cell 8, site 152 (Ga2Zn)", "note": "Its own metals are Ga2Zn2.", "r²SCAN": 4.01, "HSE06": 3.74, "DD-PBE0": 3.25, "HISS": 3.5, "HSE06, relaxed": 3.72}, {"member": "cell 8, site 98 (GaZn3)", "r²SCAN": 4.05, "HSE06": 3.82, "DD-PBE0": 3.35, "HISS": 3.65, "HSE06, relaxed": 3.8}], "agreement": {"margin": 0.05, "all methods": {"on_each_member's_sign": {"agree": 16, "disagree": 0}, "on_each_pair's_order": {"agree": 95, "disagree": 1, "too_close_to_tell": 24}}, "HSE06 against r²SCAN": {"on_each_member's_sign": {"agree": 16, "disagree": 0}, "on_each_pair's_order": {"agree": 102, "disagree": 0, "too_close_to_tell": 18}, "mean_difference": -0.264, "mean_absolute_difference_as_percent_of_the_mean_size": 7.3, "mean_absolute_difference_in_changes_between_members_as_percent_of_their_mean_size": 8.9}, "DD-PBE0 against r²SCAN": {"on_each_member's_sign": {"agree": 16, "disagree": 0}, "on_each_pair's_order": {"agree": 101, "disagree": 0, "too_close_to_tell": 19}, "mean_difference": -0.742, "mean_absolute_difference_as_percent_of_the_mean_size": 20.4, "mean_absolute_difference_in_changes_between_members_as_percent_of_their_mean_size": 13.4}, "HISS against r²SCAN": {"on_each_member's_sign": {"agree": 16, "disagree": 0}, "on_each_pair's_order": {"agree": 96, "disagree": 1, "too_close_to_tell": 23}, "mean_difference": -0.454, "mean_absolute_difference_as_percent_of_the_mean_size": 12.5, "mean_absolute_difference_in_changes_between_members_as_percent_of_their_mean_size": 21.9}, "HSE06, relaxed against r²SCAN": {"on_each_member's_sign": {"agree": 16, "disagree": 0}, "on_each_pair's_order": {"agree": 102, "disagree": 0, "too_close_to_tell": 18}, "mean_difference": -0.284, "mean_absolute_difference_as_percent_of_the_mean_size": 7.8, "mean_absolute_difference_in_changes_between_members_as_percent_of_their_mean_size": 9.3}}}, {"quantity": "the energy of filling the same site's vacancy from ½N₂, from charge 0 to −1, with electrons at the conduction edge, in eV", "methods_and_checks": ["Plane-wave PAW DFT in our DFT code, in periodic amorphous cells of about 72 metal atoms that a learned potential quenched and r²SCAN relaxed. r²SCAN found the structures, and the hybrids are single points there. DD-PBE0 has 1/ε∞ of exact exchange, and HISS is a double range-separated hybrid. Each site is an O that was chosen at random, apart from its cell's others. \"HSE06, relaxed\" is no single point, but has each structure converged again in HSE06. At each charge DFT relaxed starting structures about the site. Where a first round of those gave a form of the wanted sort, with an even number of electrons, a learned potential proposed more. The lowest form of that sort was taken, which needn't be the lowest in the cell. Where hops were searched, it then settled, step by step, into any lower minimum that it reaches with its charge kept, either over less than 0.2 eV or, if that minimum is no hop away, by a way no higher than its lowest hop. The film wasn't annealed about it. At −1 it's the ion N³⁻ at the chosen O's site, or within 2.5 Å of it. At 0 that N has one hole, and at +1 it's bonded to a neighbouring O, wherever the two then lie. A lone N with two holes, or one that is bonded to several O, wasn't searched. A single hole counts as trapped if two atoms have at least 0.45 of its spin in r²SCAN, by Hirshfeld's moments. r²SCAN tends to spread a hole, and to distort the film too little about it. It may find none where a hybrid would, and the hybrids' single points may bind one too weakly. That, or a missed form, would make the correlation energy U too low. A formation energy has the Fermi level at the same method's conduction edge, counts N from ½N₂ and O from ½O₂ at rest, and has Kumagai and Oba's correction for a charge's images. A level (q/q′) is the Fermi level at which those charges' lowest forms tie. Unless they say otherwise, levels are counted from the same method's conduction edge in the perfect cell, with its atoms at rest, so a positive one is in the band. The valence edge is that cell's highest filled level, and a level under it means that the holes would rather be in the band. Two charges' forms may lie at different places, and what is calculated from both then includes the energy of that move. A site that has no such form, as one that traps nothing, has no value. At 30 sites of ten such defects in three compositions, r²SCAN's search was repeated with up to twice the starts and other random shakes. Of their 55 forms, 51 kept their energy within 0.05 eV. The other four differed by 0.3 to 0.5 eV (20 to 35% of r²SCAN's mean gap), two each way, so a search can miss a lower form. In cells four times as large, relaxed again in r²SCAN at the lower cutoff and with no new search, 55 formation energies moved by 0.13 eV, and 39 levels by 0.12 (root mean squares; both about 9% of that gap). Those of charged added O, of two holes and of two trapped electrons moved by up to 0.5. At the same structures, 16 r²SCAN levels differed in VASP by 0.04 eV, and 47 formation energies by 0.08 (root mean squares; 3 and 6% of that gap). From each method's conduction edge, 27 two-electron levels of added O, and of N, F or Cl in an O's place, lay on average 0.60 eV higher in r²SCAN than in the RPA with G₀W₀'s edge, and 0.42 higher in HSE06 (20 and 14% of G₀W₀'s gap). DD-PBE0's and HISS's differed from the RPA's by 2 and 4% of it (root mean squares). No energy or level of this defect in an amorphous film was compared with a measurement, so those and their trends with composition are unchecked. In crystals, the enthalpies of making Zn₃N₂, GaN and InN from their metals' oxides and N₂, with O₂ given off, were compared with measured ones, at 298 K and with r²SCAN's harmonic modes. HSE06's were 8% too low (0.39 eV for each N; a root mean square), which misses our bar of 0.2 eV, DD-PBE0's 8%, r²SCAN's 6% and HISS's 3%. HSE06's changes between metals were off by 22% of the measured changes, within our bar of 50%. In crystalline ZnO, the (0/−1) level's depth under the conduction edge was compared with a measured optical threshold. HSE06's was 45% too shallow (0.95 eV), which misses our bar of 0.3 eV, r²SCAN's 72%, DD-PBE0's 30% and HISS's 27%, though a threshold can overstate a level's depth. There HSE06 puts most of the neutral form's hole on N, as is observed. The level's change between oxides is unchecked. HSE06's gap of amorphous InGaZnO₄ is 21% under measured ones, and DD-PBE0's and HISS's are 8 to 9% over."], "members": [{"member": "cell 1, site 110 (GaZn3)", "r²SCAN": -0.49, "HSE06": -0.59, "DD-PBE0": -1.2, "HISS": -1.26, "HSE06, relaxed": -0.6}, {"member": "cell 1, site 138 (Ga2Zn2)", "r²SCAN": -1.05, "HSE06": -1.21, "DD-PBE0": -1.83, "HISS": -1.89, "HSE06, relaxed": -1.23}, {"member": "cell 2, site 102 (Ga3)", "r²SCAN": -0.1, "HSE06": -0.19, "DD-PBE0": -0.76, "HISS": -0.74, "HSE06, relaxed": -0.2}, {"member": "cell 2, site 115 (Ga2Zn)", "r²SCAN": 0.14, "HSE06": 0.12, "DD-PBE0": -0.42, "HISS": -0.38, "HSE06, relaxed": 0.11}, {"member": "cell 3, site 78 (GaZn2)", "r²SCAN": 0.25, "HSE06": 0.08, "DD-PBE0": -0.56, "HISS": -0.64, "HSE06, relaxed": 0.06}, {"member": "cell 3, site 89 (GaZn3)", "r²SCAN": -0.11, "HSE06": -0.19, "DD-PBE0": -0.8, "HISS": -0.84, "HSE06, relaxed": -0.21}, {"member": "cell 4, site 148 (Ga2Zn2)", "r²SCAN": -0.38, "HSE06": -0.52, "DD-PBE0": -1.13, "HISS": -1.12, "HSE06, relaxed": -0.53}, {"member": "cell 4, site 72 (Ga2Zn)", "r²SCAN": -0.83, "HSE06": -0.94, "DD-PBE0": -1.49, "HISS": -1.48, "HSE06, relaxed": -0.95}, {"member": "cell 5, site 101 (Ga2Zn)", "r²SCAN": -0.4, "HSE06": -0.55, "DD-PBE0": -1.16, "HISS": -1.22, "HSE06, relaxed": -0.56}, {"member": "cell 5, site 79 (Ga3)", "r²SCAN": -1.17, "HSE06": -1.29, "DD-PBE0": -1.9, "HISS": -1.96, "HSE06, relaxed": -1.31}, {"member": "cell 6, site 107 (Ga2Zn)", "r²SCAN": 0.42, "HSE06": 0.32, "DD-PBE0": -0.28, "HISS": -0.28, "HSE06, relaxed": 0.3}, {"member": "cell 6, site 89 (Ga2Zn)", "r²SCAN": -0.92, "HSE06": -1.07, "DD-PBE0": -1.65, "HISS": -1.62, "HSE06, relaxed": -1.09}, {"member": "cell 7, site 116 (Ga2Zn)", "r²SCAN": -0.88, "HSE06": -1.06, "DD-PBE0": -1.66, "HISS": -1.64, "HSE06, relaxed": -1.08}, {"member": "cell 7, site 87 (GaZn2)", "r²SCAN": 0.53, "HSE06": 0.42, "DD-PBE0": -0.17, "HISS": -0.11, "HSE06, relaxed": 0.4}, {"member": "cell 8, site 152 (Ga2Zn)", "r²SCAN": 0.46, "HSE06": 0.32, "DD-PBE0": -0.29, "HISS": -0.36, "HSE06, relaxed": 0.3}, {"member": "cell 8, site 98 (GaZn3)", "r²SCAN": -0.23, "HSE06": -0.3, "DD-PBE0": -0.91, "HISS": -0.98, "HSE06, relaxed": -0.32}], "agreement": {"margin": 0.05, "all methods": {"on_each_member's_sign": {"agree": 11, "disagree": 5}, "on_each_pair's_order": {"agree": 112, "disagree": 1, "too_close_to_tell": 7}}, "HSE06 against r²SCAN": {"on_each_member's_sign": {"agree": 16, "disagree": 0}, "on_each_pair's_order": {"agree": 113, "disagree": 0, "too_close_to_tell": 7}, "mean_difference": -0.118, "mean_absolute_difference_as_percent_of_the_mean_size": 22.6, "mean_absolute_difference_in_changes_between_members_as_percent_of_their_mean_size": 7.2}, "DD-PBE0 against r²SCAN": {"on_each_member's_sign": {"agree": 11, "disagree": 5}, "on_each_pair's_order": {"agree": 113, "disagree": 1, "too_close_to_tell": 6}, "mean_difference": -0.716, "mean_absolute_difference_as_percent_of_the_mean_size": 137.0, "mean_absolute_difference_in_changes_between_members_as_percent_of_their_mean_size": 10.2}, "HISS against r²SCAN": {"on_each_member's_sign": {"agree": 11, "disagree": 5}, "on_each_pair's_order": {"agree": 112, "disagree": 1, "too_close_to_tell": 7}, "mean_difference": -0.735, "mean_absolute_difference_as_percent_of_the_mean_size": 140.7, "mean_absolute_difference_in_changes_between_members_as_percent_of_their_mean_size": 16.0}, "HSE06, relaxed against r²SCAN": {"on_each_member's_sign": {"agree": 16, "disagree": 0}, "on_each_pair's_order": {"agree": 113, "disagree": 0, "too_close_to_tell": 7}, "mean_difference": -0.134, "mean_absolute_difference_as_percent_of_the_mean_size": 25.7, "mean_absolute_difference_in_changes_between_members_as_percent_of_their_mean_size": 7.5}}}, {"quantity": "the energy of filling the same site's vacancy from ½N₂, from charge +2 to −1, with electrons at the conduction edge, in eV", "methods_and_checks": ["Plane-wave PAW DFT in our DFT code, in periodic amorphous cells of about 72 metal atoms that a learned potential quenched and r²SCAN relaxed. r²SCAN found the structures, and the hybrids are single points there. DD-PBE0 has 1/ε∞ of exact exchange, and HISS is a double range-separated hybrid. Each site is an O that was chosen at random, apart from its cell's others. \"HSE06, relaxed\" is no single point, but has each structure converged again in HSE06. At each charge DFT relaxed starting structures about the site. Where a first round of those gave a form of the wanted sort, with an even number of electrons, a learned potential proposed more. The lowest form of that sort was taken, which needn't be the lowest in the cell. Where hops were searched, it then settled, step by step, into any lower minimum that it reaches with its charge kept, either over less than 0.2 eV or, if that minimum is no hop away, by a way no higher than its lowest hop. The film wasn't annealed about it. At −1 it's the ion N³⁻ at the chosen O's site, or within 2.5 Å of it. At 0 that N has one hole, and at +1 it's bonded to a neighbouring O, wherever the two then lie. A lone N with two holes, or one that is bonded to several O, wasn't searched. A single hole counts as trapped if two atoms have at least 0.45 of its spin in r²SCAN, by Hirshfeld's moments. r²SCAN tends to spread a hole, and to distort the film too little about it. It may find none where a hybrid would, and the hybrids' single points may bind one too weakly. That, or a missed form, would make the correlation energy U too low. A formation energy has the Fermi level at the same method's conduction edge, counts N from ½N₂ and O from ½O₂ at rest, and has Kumagai and Oba's correction for a charge's images. A level (q/q′) is the Fermi level at which those charges' lowest forms tie. Unless they say otherwise, levels are counted from the same method's conduction edge in the perfect cell, with its atoms at rest, so a positive one is in the band. The valence edge is that cell's highest filled level, and a level under it means that the holes would rather be in the band. Two charges' forms may lie at different places, and what is calculated from both then includes the energy of that move. A site that has no such form, as one that traps nothing, has no value. At 30 sites of ten such defects in three compositions, r²SCAN's search was repeated with up to twice the starts and other random shakes. Of their 55 forms, 51 kept their energy within 0.05 eV. The other four differed by 0.3 to 0.5 eV (20 to 35% of r²SCAN's mean gap), two each way, so a search can miss a lower form. In cells four times as large, relaxed again in r²SCAN at the lower cutoff and with no new search, 55 formation energies moved by 0.13 eV, and 39 levels by 0.12 (root mean squares; both about 9% of that gap). Those of charged added O, of two holes and of two trapped electrons moved by up to 0.5. At the same structures, 16 r²SCAN levels differed in VASP by 0.04 eV, and 47 formation energies by 0.08 (root mean squares; 3 and 6% of that gap). From each method's conduction edge, 27 two-electron levels of added O, and of N, F or Cl in an O's place, lay on average 0.60 eV higher in r²SCAN than in the RPA with G₀W₀'s edge, and 0.42 higher in HSE06 (20 and 14% of G₀W₀'s gap). DD-PBE0's and HISS's differed from the RPA's by 2 and 4% of it (root mean squares). No energy or level of this defect in an amorphous film was compared with a measurement, so those and their trends with composition are unchecked. In crystals, the enthalpies of making Zn₃N₂, GaN and InN from their metals' oxides and N₂, with O₂ given off, were compared with measured ones, at 298 K and with r²SCAN's harmonic modes. HSE06's were 8% too low (0.39 eV for each N; a root mean square), which misses our bar of 0.2 eV, DD-PBE0's 8%, r²SCAN's 6% and HISS's 3%. HSE06's changes between metals were off by 22% of the measured changes, within our bar of 50%. In crystalline ZnO, the (0/−1) level's depth under the conduction edge was compared with a measured optical threshold. HSE06's was 45% too shallow (0.95 eV), which misses our bar of 0.3 eV, r²SCAN's 72%, DD-PBE0's 30% and HISS's 27%, though a threshold can overstate a level's depth. There HSE06 puts most of the neutral form's hole on N, as is observed. The level's change between oxides is unchecked. HSE06's gap of amorphous InGaZnO₄ is 21% under measured ones, and DD-PBE0's and HISS's are 8 to 9% over."], "members": [{"member": "cell 1, site 110 (GaZn3)", "r²SCAN": -1.75, "HSE06": -2.46, "DD-PBE0": -4.13, "HISS": -3.96, "HSE06, relaxed": -2.51}, {"member": "cell 1, site 138 (Ga2Zn2)", "r²SCAN": -1.39, "HSE06": -2.08, "DD-PBE0": -3.7, "HISS": -3.44, "HSE06, relaxed": -2.13}, {"member": "cell 2, site 102 (Ga3)", "r²SCAN": -1.38, "HSE06": -2.03, "DD-PBE0": -3.66, "HISS": -3.44, "HSE06, relaxed": -2.07}, {"member": "cell 2, site 115 (Ga2Zn)", "r²SCAN": -0.64, "HSE06": -1.18, "DD-PBE0": -2.71, "HISS": -2.28, "HSE06, relaxed": -1.22}, {"member": "cell 3, site 78 (GaZn2)", "r²SCAN": -0.97, "HSE06": -1.74, "DD-PBE0": -3.4, "HISS": -3.12, "HSE06, relaxed": -1.78}, {"member": "cell 3, site 89 (GaZn3)", "r²SCAN": -1.5, "HSE06": -2.15, "DD-PBE0": -3.75, "HISS": -3.47, "HSE06, relaxed": -2.21}, {"member": "cell 4, site 148 (Ga2Zn2)", "r²SCAN": -0.79, "HSE06": -1.55, "DD-PBE0": -3.22, "HISS": -2.88, "HSE06, relaxed": -1.6}, {"member": "cell 4, site 72 (Ga2Zn)", "r²SCAN": -0.72, "HSE06": -1.33, "DD-PBE0": -2.83, "HISS": -2.27, "HSE06, relaxed": -1.38}, {"member": "cell 5, site 101 (Ga2Zn)", "r²SCAN": -1.26, "HSE06": -1.99, "DD-PBE0": -3.59, "HISS": -3.3, "HSE06, relaxed": -2.04}, {"member": "cell 5, site 79 (Ga3)", "r²SCAN": -1.73, "HSE06": -2.3, "DD-PBE0": -3.91, "HISS": -3.44, "HSE06, relaxed": -2.36}, {"member": "cell 6, site 107 (Ga2Zn)", "r²SCAN": -0.28, "HSE06": -0.93, "DD-PBE0": -2.55, "HISS": -2.23, "HSE06, relaxed": -0.98}, {"member": "cell 6, site 89 (Ga2Zn)", "r²SCAN": -1.77, "HSE06": -2.48, "DD-PBE0": -4.04, "HISS": -3.58, "HSE06, relaxed": -2.51}, {"member": "cell 7, site 116 (Ga2Zn)", "r²SCAN": -2.23, "HSE06": -3.05, "DD-PBE0": -4.69, "HISS": -4.42, "HSE06, relaxed": -3.09}, {"member": "cell 7, site 87 (GaZn2)", "r²SCAN": -0.55, "HSE06": -1.21, "DD-PBE0": -2.79, "HISS": -2.38, "HSE06, relaxed": -1.25}, {"member": "cell 8, site 152 (Ga2Zn)", "r²SCAN": -0.2, "HSE06": -0.84, "DD-PBE0": -2.46, "HISS": -2.13, "HSE06, relaxed": -0.89}, {"member": "cell 8, site 98 (GaZn3)", "r²SCAN": 1.54, "HSE06": 1.04, "DD-PBE0": -0.5, "HISS": 0.12, "HSE06, relaxed": 1.0}], "agreement": {"margin": 0.05, "all methods": {"on_each_member's_sign": {"agree": 15, "disagree": 1}, "on_each_pair's_order": {"agree": 105, "disagree": 2, "too_close_to_tell": 13}}, "HSE06 against r²SCAN": {"on_each_member's_sign": {"agree": 16, "disagree": 0}, "on_each_pair's_order": {"agree": 114, "disagree": 0, "too_close_to_tell": 6}, "mean_difference": -0.666, "mean_absolute_difference_as_percent_of_the_mean_size": 57.0, "mean_absolute_difference_in_changes_between_members_as_percent_of_their_mean_size": 10.3}, "DD-PBE0 against r²SCAN": {"on_each_member's_sign": {"agree": 15, "disagree": 1}, "on_each_pair's_order": {"agree": 113, "disagree": 1, "too_close_to_tell": 6}, "mean_difference": -2.27, "mean_absolute_difference_as_percent_of_the_mean_size": 194.2, "mean_absolute_difference_in_changes_between_members_as_percent_of_their_mean_size": 15.0}, "HISS against r²SCAN": {"on_each_member's_sign": {"agree": 16, "disagree": 0}, "on_each_pair's_order": {"agree": 106, "disagree": 2, "too_close_to_tell": 12}, "mean_difference": -1.91, "mean_absolute_difference_as_percent_of_the_mean_size": 163.6, "mean_absolute_difference_in_changes_between_members_as_percent_of_their_mean_size": 28.1}, "HSE06, relaxed against r²SCAN": {"on_each_member's_sign": {"agree": 16, "disagree": 0}, "on_each_pair's_order": {"agree": 114, "disagree": 0, "too_close_to_tell": 6}, "mean_difference": -0.712, "mean_absolute_difference_as_percent_of_the_mean_size": 61.0, "mean_absolute_difference_in_changes_between_members_as_percent_of_their_mean_size": 10.2}}}]}